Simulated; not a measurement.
{"material": "Ti in Ir at 450 K", "family": "solutes at the grain boundaries of liners, plugs and other chip metals", "design": {"metal": "Ir", "solute": "Ti", "kelvin": 450}, "subject": "A solute's segregation to high-angle grain boundaries of a metal", "method": "The DFT code: r²SCAN with PAW at 420 eV and Gaussian smearing of 0.2 eV, extrapolated to none, with spin where the host is Co, and a starting spin on solutes that may keep one. One solute lies in a crystal of 96 to 128 atoms, or at one of three high-angle boundaries in a periodic bicrystal of 80 to 112. The learned potential PET-OMat (or PET-MAD, for Ti, and for O and F in Co, Mo and W) picks up to four sites at each, and DFT relaxes them. The boundaries' widths, the harmonic vibrations and the thermal expansion come from such a potential. White and Coghlan's isotherm combines the sites. Each energy is corrected, from DFT's stress, for the strain that the cell would release if the grain could swell or the boundary widen. The boundary's stiffness is the potential's.", "check_against_measurements": {"summary": "No usable free energy of one solute was found measured in any of these metals, so the checks are on others. On fourteen pairs in Cu, Ni, Al, Pt and Nb, the change between two solutes was 0.28 eV off, against 0.46 for predicting no change, and on ten in Fe it was 0.55 against 0.35, mostly since P and S were 1.1 and 0.7 eV too strong, with nearly every large change in the right direction. The measured values were about 0.6 of ours, so the error grows with the strength. Four pairs in hcp metals were checked, which is too few for a verdict. Ca and Y in Mg (−0.37 and −0.25 eV) were near the −0.32 and −0.27 that we derived from single boundaries' profiles (Mouhib 2024, whose own value from the peak is about −0.16, and Robson 2016). Co and Cr in Zr were too strong by 1.2 and 0.5 eV, against tracer diffusion's −0.07 and 0 (Corvalán Moya 2007), and the cause is unchecked. In an as-grown Ru film, which needn't be at equilibrium, one impurity that segregates in our calculation wasn't enriched at the boundaries (Wang and co-workers). Nothing checks the deepest site or the added volume, and the clean boundaries' energies, which the reports print, failed a check against hot metals, by threefold in W and Mo.", "properties": {"free energy of segregation to the boundaries": {"bar": "unchecked", "least_change_taken_as_resolved": "0.7 eV"}}, "failed": {"a clean boundary's energy": "an error in a change of 0.60 in the logarithm, against a bar of 0.30 and 0.50 for predicting no change"}}, "limits": "Three ordered boundaries stand for a polycrystal's. The sites fill independently, so solutes neither attract nor repel one another, beyond their own images 5 to 10 Å away. Whether the solute would dissolve or precipitate isn't tested. A site is set aside if the boundary rebuilds around it and stays so without the solute. In the small cell one grain can slide about 1 Å towards a solute. Such sites are kept, and their number is rough. A solute with no preference comes out near −0.05 eV, since the sites that are counted can make several monolayers. The boundaries in Ti, hcp Co and Au include twins or other boundaries of low energy, since some that are more general rebuild in the potential. r²SCAN in the DFT code gives hcp Co a fault of −75 mJ/m², against a measured 27 (Korner 1983), and magnetises Pd, which is held nonmagnetic here. The causes are unchecked. A solute with spin starts from one state in each cell, and no lower one is sought. In test cells of non-magnetic metals, of which only Cu's had a grain boundary, other starts lowered none by more than 0.13 eV, except Co in Au (0.7 eV). At the twist boundaries of Ti and hcp Co, the k-mesh lacks some of the cell's symmetry along its long axis, which the DFT code may warn of. The effect wasn't measured.", "values": [{"property": "volume that one dissolved atom adds", "value": 0.41, "unit": "Å³"}, {"property": "free energy of segregation to the boundaries", "value": -0.215, "unit": "eV"}, {"property": "segregation energy at the deepest site that was calculated", "value": -0.313, "unit": "eV"}], "free_energy_of_segregation_eV_by_kelvin": {"400": -0.219, "500": -0.211, "600": -0.203, "700": -0.197, "800": -0.192, "900": -0.187}, "report": "Ir is fcc here, with a = 3.844 Å and a bulk modulus of 377 GPa.\nIn the grain, Ti (in place of one Ir, 12 neighbours at 2.71 Å and the next at 3.83) changes the volume by +0.41 Å³, or +3% of one Ir atom's. The learned potential PET-OMat relaxed that cell, and r²SCAN's forces on it were too small to ask for a further step.\nThe energy to move one Ti from the grain to each site, without vibrations, so that a negative one attracts it. The learned potential PET-OMat picked and first relaxed these sites, and r²SCAN in the DFT code relaxed them further wherever its forces asked for that. A site's number names a place in that clean boundary, and is the same for every solute in this metal. Its count can take in other sites that are nearly alike.\n  Σ5(210) tilt, clean 1.67 J/m² at 0 K:\n    -0.22 eV, counted as 6.1 sites/nm² (in place of one Ir, 0.1 Å from site 7, 12 neighbours at 2.57–2.83 Å and the next at 3.71)\n    -0.13 eV, counted as 6.1 sites/nm² (in place of one Ir, 0.1 Å from site 6, 12 neighbours at 2.59–2.88 Å and the next at 3.72)\n    -0.08 eV, counted as 12.1 sites/nm² (in place of one Ir, 0.1 Å from site 4, 11 neighbours at 2.60–2.85 Å and the next at 3.60)\n  Σ9(221) tilt, clean 1.33 J/m² at 0 K:\n    -0.31 eV, counted as 9.0 sites/nm² (in place of one Ir, 0.1 Å from site 6, with like sites only 2.70 Å apart, 12 neighbours at 2.61–2.78 Å and the next at 3.76)\n    -0.01 eV, counted as 9.0 sites/nm² (in place of one Ir, 0.2 Å from site 2, with like sites only 2.72 Å apart, 11 neighbours at 2.53–3.10 Å and the next at 3.65)\n    +0.15 eV, counted as 9.0 sites/nm² (in place of one Ir, 0.1 Å from site 4, with like sites only 2.72 Å apart, 11 neighbours at 2.68–2.78 Å and the next at 3.73)\n  Σ5(100) twist, clean 1.35 J/m² at 0 K:\n    -0.23 eV, counted as 21.7 sites/nm² (in place of one Ir, 0.1 Å from site 3, with like sites only 2.70 Å apart, 12 neighbours at 2.62–2.80 Å and the next at 3.78)\n    -0.06 eV, counted as 5.4 sites/nm² (in place of one Ir, 0.1 Å from site 2, 12 neighbours at 2.74–2.83 Å and the next at 3.81)\n    +0.17 eV, counted as 21.7 sites/nm² (in place of one Ir, 0.1 Å from site 1, with like sites only 2.50 Å apart, 10 neighbours at 2.46–2.75 Å and the next at 3.35)\nTo the three boundaries together, at 450 K and a quarter of a monolayer, the free energy of segregation is -0.21 eV. It would be -0.24 without the vibrations and thermal expansion, which are the learned potential's, on the structures that it relaxed.", "cells": [{"cell": "clean grain", "k_mesh": [6, 6, 6], "energy_eV": -1290461.7079003535, "stress_GPa": [[-0.1337, -0.0, -0.0], [-0.0, -0.1337, 0.0], [-0.0, 0.0, -0.1337]], "total_site_moment_bohr_magnetons": 0.0, "start_made_by": "the ideal lattice", "start_angstrom": {"symbols": ["Ir", "Ir", "Ir", "Ir", "Ir", "Ir", "Ir", "Ir", "Ir", "Ir", "Ir", "Ir", "Ir", "Ir", "Ir", "Ir", "Ir", "Ir", "Ir", "Ir", "Ir", "Ir", "Ir", "Ir", "Ir", "Ir", "Ir", "Ir", "Ir", "Ir", "Ir", "Ir", "Ir", "Ir", "Ir", "Ir", "Ir", "Ir", "Ir", "Ir", "Ir", "Ir", "Ir", "Ir", "Ir", "Ir", "Ir", "Ir", "Ir", "Ir", "Ir", "Ir", "Ir", "Ir", "Ir", "Ir", "Ir", "Ir", "Ir", "Ir", "Ir", "Ir", "Ir", "Ir", "Ir", "Ir", "Ir", "Ir", "Ir", "Ir", "Ir", "Ir", "Ir", "Ir", "Ir", "Ir", "Ir", "Ir", "Ir", "Ir", "Ir", "Ir", "Ir", "Ir", "Ir", "Ir", "Ir", "Ir", "Ir", "Ir", "Ir", "Ir", "Ir", "Ir", "Ir", "Ir", "Ir", "Ir", "Ir", "Ir", "Ir", "Ir", "Ir", "Ir", "Ir", "Ir", "Ir", "Ir"], "cell": [[11.5329, 0.0, 0.0], [0.0, 11.5329, 0.0], [0.0, 0.0, 11.5329]], "positions": [[0.0, 0.0, 0.0], [0.0, 1.92215, 1.92215], [1.92215, 0.0, 1.92215], [1.92215, 1.92215, 0.0], [0.0, 0.0, 3.8443], [0.0, 1.92215, 5.76645], [1.92215, 0.0, 5.76645], [1.92215, 1.92215, 3.8443], [0.0, 0.0, 7.6886], [0.0, 1.92215, 9.61075], [1.92215, 0.0, 9.61075], [1.92215, 1.92215, 7.6886], [0.0, 3.8443, 0.0], [0.0, 5.76645, 1.92215], [1.92215, 3.8443, 1.92215], [1.92215, 5.76645, 0.0], [0.0, 3.8443, 3.8443], [0.0, 5.76645, 5.76645], [1.92215, 3.8443, 5.76645], [1.92215, 5.76645, 3.8443], [0.0, 3.8443, 7.6886], [0.0, 5.76645, 9.61075], [1.92215, 3.8443, 9.61075], [1.92215, 5.76645, 7.6886], [0.0, 7.6886, 0.0], [0.0, 9.61075, 1.92215], [1.92215, 7.6886, 1.92215], [1.92215, 9.61075, 0.0], [0.0, 7.6886, 3.8443], [0.0, 9.61075, 5.76645], [1.92215, 7.6886, 5.76645], [1.92215, 9.61075, 3.8443], [0.0, 7.6886, 7.6886], [0.0, 9.61075, 9.61075], [1.92215, 7.6886, 9.61075], [1.92215, 9.61075, 7.6886], [3.8443, 0.0, 0.0], [3.8443, 1.92215, 1.92215], [5.76645, 0.0, 1.92215], [5.76645, 1.92215, 0.0], [3.8443, 0.0, 3.8443], [3.8443, 1.92215, 5.76645], [5.76645, 0.0, 5.76645], [5.76645, 1.92215, 3.8443], [3.8443, 0.0, 7.6886], [3.8443, 1.92215, 9.61075], [5.76645, 0.0, 9.61075], [5.76645, 1.92215, 7.6886], [3.8443, 3.8443, 0.0], [3.8443, 5.76645, 1.92215], [5.76645, 3.8443, 1.92215], [5.76645, 5.76645, 0.0], [3.8443, 3.8443, 3.8443], [3.8443, 5.76645, 5.76645], [5.76645, 3.8443, 5.76645], [5.76645, 5.76645, 3.8443], [3.8443, 3.8443, 7.6886], [3.8443, 5.76645, 9.61075], [5.76645, 3.8443, 9.61075], [5.76645, 5.76645, 7.6886], [3.8443, 7.6886, 0.0], [3.8443, 9.61075, 1.92215], [5.76645, 7.6886, 1.92215], [5.76645, 9.61075, 0.0], [3.8443, 7.6886, 3.8443], [3.8443, 9.61075, 5.76645], [5.76645, 7.6886, 5.76645], [5.76645, 9.61075, 3.8443], [3.8443, 7.6886, 7.6886], [3.8443, 9.61075, 9.61075], [5.76645, 7.6886, 9.61075], [5.76645, 9.61075, 7.6886], [7.6886, 0.0, 0.0], [7.6886, 1.92215, 1.92215], [9.61075, 0.0, 1.92215], [9.61075, 1.92215, 0.0], [7.6886, 0.0, 3.8443], [7.6886, 1.92215, 5.76645], [9.61075, 0.0, 5.76645], [9.61075, 1.92215, 3.8443], [7.6886, 0.0, 7.6886], [7.6886, 1.92215, 9.61075], [9.61075, 0.0, 9.61075], [9.61075, 1.92215, 7.6886], [7.6886, 3.8443, 0.0], [7.6886, 5.76645, 1.92215], [9.61075, 3.8443, 1.92215], [9.61075, 5.76645, 0.0], [7.6886, 3.8443, 3.8443], [7.6886, 5.76645, 5.76645], [9.61075, 3.8443, 5.76645], [9.61075, 5.76645, 3.8443], [7.6886, 3.8443, 7.6886], [7.6886, 5.76645, 9.61075], [9.61075, 3.8443, 9.61075], [9.61075, 5.76645, 7.6886], [7.6886, 7.6886, 0.0], [7.6886, 9.61075, 1.92215], [9.61075, 7.6886, 1.92215], [9.61075, 9.61075, 0.0], [7.6886, 7.6886, 3.8443], [7.6886, 9.61075, 5.76645], [9.61075, 7.6886, 5.76645], [9.61075, 9.61075, 3.8443], [7.6886, 7.6886, 7.6886], [7.6886, 9.61075, 9.61075], [9.61075, 7.6886, 9.61075], [9.61075, 9.61075, 7.6886]]}, "relaxed_by_dft_angstrom": {"symbols": ["Ir", "Ir", "Ir", "Ir", "Ir", "Ir", "Ir", "Ir", "Ir", "Ir", "Ir", "Ir", "Ir", "Ir", "Ir", "Ir", "Ir", "Ir", "Ir", "Ir", "Ir", "Ir", "Ir", "Ir", "Ir", "Ir", "Ir", "Ir", "Ir", "Ir", "Ir", "Ir", "Ir", "Ir", "Ir", "Ir", "Ir", "Ir", "Ir", "Ir", "Ir", "Ir", "Ir", "Ir", "Ir", "Ir", "Ir", "Ir", "Ir", "Ir", "Ir", "Ir", "Ir", "Ir", "Ir", "Ir", "Ir", "Ir", "Ir", "Ir", "Ir", "Ir", "Ir", "Ir", "Ir", "Ir", "Ir", "Ir", "Ir", "Ir", "Ir", "Ir", "Ir", "Ir", "Ir", "Ir", "Ir", "Ir", "Ir", "Ir", "Ir", "Ir", "Ir", "Ir", "Ir", "Ir", "Ir", "Ir", "Ir", "Ir", "Ir", "Ir", "Ir", "Ir", "Ir", "Ir", "Ir", "Ir", "Ir", "Ir", "Ir", "Ir", "Ir", "Ir", "Ir", "Ir", "Ir", "Ir"], "cell": [[11.5329, 0.0, 0.0], [0.0, 11.5329, 0.0], [0.0, 0.0, 11.5329]], "positions": [[-0.0, -0.0, -0.0], [-0.0, 1.92215, 1.92215], [1.92215, -0.0, 1.92215], [1.92215, 1.92215, -0.0], [-0.0, -0.0, 3.8443], [-0.0, 1.92215, 5.76645], [1.92215, -0.0, 5.76645], [1.92215, 1.92215, 3.8443], [-0.0, -0.0, 7.6886], [-0.0, 1.92215, 9.61075], [1.92215, -0.0, 9.61075], [1.92215, 1.92215, 7.6886], [-0.0, 3.8443, -0.0], [-0.0, 5.76645, 1.92215], [1.92215, 3.8443, 1.92215], [1.92215, 5.76645, -0.0], [-0.0, 3.8443, 3.8443], [-0.0, 5.76645, 5.76645], [1.92215, 3.8443, 5.76645], [1.92215, 5.76645, 3.8443], [-0.0, 3.8443, 7.6886], [-0.0, 5.76645, 9.61075], [1.92215, 3.8443, 9.61075], [1.92215, 5.76645, 7.6886], [-0.0, 7.6886, -0.0], [-0.0, 9.61075, 1.92215], [1.92215, 7.6886, 1.92215], [1.92215, 9.61075, -0.0], [-0.0, 7.6886, 3.8443], [-0.0, 9.61075, 5.76645], [1.92215, 7.6886, 5.76645], [1.92215, 9.61075, 3.8443], [-0.0, 7.6886, 7.6886], [-0.0, 9.61075, 9.61075], [1.92215, 7.6886, 9.61075], [1.92215, 9.61075, 7.6886], [3.8443, -0.0, -0.0], [3.8443, 1.92215, 1.92215], [5.76645, -0.0, 1.92215], [5.76645, 1.92215, -0.0], [3.8443, -0.0, 3.8443], [3.8443, 1.92215, 5.76645], [5.76645, -0.0, 5.76645], [5.76645, 1.92215, 3.8443], [3.8443, -0.0, 7.6886], [3.8443, 1.92215, 9.61075], [5.76645, -0.0, 9.61075], [5.76645, 1.92215, 7.6886], [3.8443, 3.8443, -0.0], [3.8443, 5.76645, 1.92215], [5.76645, 3.8443, 1.92215], [5.76645, 5.76645, -0.0], [3.8443, 3.8443, 3.8443], [3.8443, 5.76645, 5.76645], [5.76645, 3.8443, 5.76645], [5.76645, 5.76645, 3.8443], [3.8443, 3.8443, 7.6886], [3.8443, 5.76645, 9.61075], [5.76645, 3.8443, 9.61075], [5.76645, 5.76645, 7.6886], [3.8443, 7.6886, -0.0], [3.8443, 9.61075, 1.92215], [5.76645, 7.6886, 1.92215], [5.76645, 9.61075, -0.0], [3.8443, 7.6886, 3.8443], [3.8443, 9.61075, 5.76645], [5.76645, 7.6886, 5.76645], [5.76645, 9.61075, 3.8443], [3.8443, 7.6886, 7.6886], [3.8443, 9.61075, 9.61075], [5.76645, 7.6886, 9.61075], [5.76645, 9.61075, 7.6886], [7.6886, -0.0, -0.0], [7.6886, 1.92215, 1.92215], [9.61075, -0.0, 1.92215], [9.61075, 1.92215, -0.0], [7.6886, -0.0, 3.8443], [7.6886, 1.92215, 5.76645], [9.61075, -0.0, 5.76645], [9.61075, 1.92215, 3.8443], [7.6886, -0.0, 7.6886], [7.6886, 1.92215, 9.61075], [9.61075, -0.0, 9.61075], [9.61075, 1.92215, 7.6886], [7.6886, 3.8443, -0.0], [7.6886, 5.76645, 1.92215], [9.61075, 3.8443, 1.92215], [9.61075, 5.76645, -0.0], [7.6886, 3.8443, 3.8443], [7.6886, 5.76645, 5.76645], [9.61075, 3.8443, 5.76645], [9.61075, 5.76645, 3.8443], [7.6886, 3.8443, 7.6886], [7.6886, 5.76645, 9.61075], [9.61075, 3.8443, 9.61075], [9.61075, 5.76645, 7.6886], [7.6886, 7.6886, -0.0], [7.6886, 9.61075, 1.92215], [9.61075, 7.6886, 1.92215], [9.61075, 9.61075, -0.0], [7.6886, 7.6886, 3.8443], [7.6886, 9.61075, 5.76645], [9.61075, 7.6886, 5.76645], [9.61075, 9.61075, 3.8443], [7.6886, 7.6886, 7.6886], [7.6886, 9.61075, 9.61075], [9.61075, 7.6886, 9.61075], [9.61075, 9.61075, 7.6886]]}}, {"cell": "grain with one Ti", "site": "in place of one Ir, 12 neighbours at 2.71 Å and the next at 3.83", "energy_from_the_grain_eV": 0.0, "k_mesh": [6, 6, 6], "energy_eV": -1281020.3086880043, "stress_GPa": [[-0.2345, -0.0, -0.0], [-0.0, -0.2345, -0.0], [-0.0, -0.0, -0.2345]], "total_site_moment_bohr_magnetons": 0.0, "start_made_by": "relaxation in the learned potential PET-OMat", "start_angstrom": {"symbols": ["Ti", "Ir", "Ir", "Ir", "Ir", "Ir", "Ir", "Ir", "Ir", "Ir", "Ir", "Ir", "Ir", "Ir", "Ir", "Ir", "Ir", "Ir", "Ir", "Ir", "Ir", "Ir", "Ir", "Ir", "Ir", "Ir", "Ir", "Ir", "Ir", "Ir", "Ir", "Ir", "Ir", "Ir", "Ir", "Ir", "Ir", "Ir", "Ir", "Ir", "Ir", "Ir", "Ir", "Ir", "Ir", "Ir", "Ir", "Ir", "Ir", "Ir", "Ir", "Ir", "Ir", "Ir", "Ir", "Ir", "Ir", "Ir", "Ir", "Ir", "Ir", "Ir", "Ir", "Ir", "Ir", "Ir", "Ir", "Ir", "Ir", "Ir", "Ir", "Ir", "Ir", "Ir", "Ir", "Ir", "Ir", "Ir", "Ir", "Ir", "Ir", "Ir", "Ir", "Ir", "Ir", "Ir", "Ir", "Ir", "Ir", "Ir", "Ir", "Ir", "Ir", "Ir", "Ir", "Ir", "Ir", "Ir", "Ir", "Ir", "Ir", "Ir", "Ir", "Ir", "Ir", "Ir", "Ir", "Ir"], "cell": [[11.5329, 0.0, 0.0], [0.0, 11.5329, 0.0], [0.0, 0.0, 11.5329]], "positions": [[0.001142, 0.002503, 0.005775], [0.001142, 1.916605, 1.919877], [1.915244, 0.002503, 1.919877], [1.915244, 1.916605, 0.005775], [0.001142, 0.002503, 3.839855], [0.001142, 1.924074, 5.772225], [1.922712, 0.002503, 5.772225], [1.922741, 1.924102, 3.846935], [0.001142, 0.002503, 7.704595], [0.001142, 1.916605, 9.624573], [1.915244, 0.002503, 9.624573], [1.922741, 1.924102, 7.697516], [0.001142, 3.836583, 0.005775], [0.001142, 5.768953, 1.927346], [1.922741, 3.843663, 1.927374], [1.922712, 5.768953, 0.005775], [0.001142, 3.863324, 3.866596], [0.001142, 5.768953, 5.772225], [1.928119, 3.845328, 5.772225], [1.928119, 5.768953, 3.8486], [0.001142, 3.863324, 7.677854], [0.001142, 5.768953, 9.617104], [1.922741, 3.843663, 9.617076], [1.928119, 5.768953, 7.695851], [0.001142, 7.701323, 0.005775], [0.001142, 9.621301, 1.919877], [1.922741, 7.694244, 1.927374], [1.915244, 9.621301, 0.005775], [0.001142, 7.674582, 3.866596], [0.001142, 9.613833, 5.772225], [1.928119, 7.692579, 5.772225], [1.922741, 9.613804, 3.846935], [0.001142, 7.674582, 7.677854], [0.001142, 9.621301, 9.624573], [1.922741, 7.694244, 9.617076], [1.922741, 9.613804, 7.697516], [3.835221, 0.002503, 0.005775], [3.842301, 1.924102, 1.927374], [5.767592, 0.002503, 1.927346], [5.767592, 1.924074, 0.005775], [3.861963, 0.002503, 3.866596], [3.843966, 1.929481, 5.772225], [5.767592, 0.002503, 5.772225], [5.767592, 1.929481, 3.8486], [3.861963, 0.002503, 7.677854], [3.842301, 1.924102, 9.617076], [5.767592, 0.002503, 9.617104], [5.767592, 1.929481, 7.695851], [3.861963, 3.863324, 0.005775], [3.843966, 5.768953, 1.932753], [5.767592, 3.845328, 1.932753], [5.767592, 5.768953, 0.005775], [3.843807, 3.845169, 3.848441], [3.847723, 5.768953, 5.772225], [5.767592, 3.849085, 5.772225], [5.767592, 5.768953, 3.852357], [3.843807, 3.845169, 7.69601], [3.843966, 5.768953, 9.611697], [5.767592, 3.845328, 9.611697], [5.767592, 5.768953, 7.692094], [3.861963, 7.674582, 0.005775], [3.842301, 9.613804, 1.927374], [5.767592, 7.692579, 1.932753], [5.767592, 9.613833, 0.005775], [3.843807, 7.692738, 3.848441], [3.843966, 9.608425, 5.772225], [5.767592, 7.688822, 5.772225], [5.767592, 9.608425, 3.8486], [3.843807, 7.692738, 7.69601], [3.842301, 9.613804, 9.617076], [5.767592, 7.692579, 9.611697], [5.767592, 9.608425, 7.695851], [7.699962, 0.002503, 0.005775], [7.692882, 1.924102, 1.927374], [9.61994, 0.002503, 1.919877], [9.61994, 1.916605, 0.005775], [7.673221, 0.002503, 3.866596], [7.691217, 1.929481, 5.772225], [9.612471, 0.002503, 5.772225], [9.612443, 1.924102, 3.846935], [7.673221, 0.002503, 7.677854], [7.692882, 1.924102, 9.617076], [9.61994, 0.002503, 9.624573], [9.612443, 1.924102, 7.697516], [7.673221, 3.863324, 0.005775], [7.691217, 5.768953, 1.932753], [9.612443, 3.843663, 1.927374], [9.612471, 5.768953, 0.005775], [7.691376, 3.845169, 3.848441], [7.68746, 5.768953, 5.772225], [9.607064, 3.845328, 5.772225], [9.607064, 5.768953, 3.8486], [7.691376, 3.845169, 7.69601], [7.691217, 5.768953, 9.611697], [9.612443, 3.843663, 9.617076], [9.607064, 5.768953, 7.695851], [7.673221, 7.674582, 0.005775], [7.692882, 9.613804, 1.927374], [9.612443, 7.694244, 1.927374], [9.61994, 9.621301, 0.005775], [7.691376, 7.692738, 3.848441], [7.691217, 9.608425, 5.772225], [9.607064, 7.692579, 5.772225], [9.612443, 9.613804, 3.846935], [7.691376, 7.692738, 7.69601], [7.692882, 9.613804, 9.617076], [9.612443, 7.694244, 9.617076], [9.612443, 9.613804, 7.697516]]}, "relaxed_by_dft_angstrom": {"symbols": ["Ti", "Ir", "Ir", "Ir", "Ir", "Ir", "Ir", "Ir", "Ir", "Ir", "Ir", "Ir", "Ir", "Ir", "Ir", "Ir", "Ir", "Ir", "Ir", "Ir", "Ir", "Ir", "Ir", "Ir", "Ir", "Ir", "Ir", "Ir", "Ir", "Ir", "Ir", "Ir", "Ir", "Ir", "Ir", "Ir", "Ir", "Ir", "Ir", "Ir", "Ir", "Ir", "Ir", "Ir", "Ir", "Ir", "Ir", "Ir", "Ir", "Ir", "Ir", "Ir", "Ir", "Ir", "Ir", "Ir", "Ir", "Ir", "Ir", "Ir", "Ir", "Ir", "Ir", "Ir", "Ir", "Ir", "Ir", "Ir", "Ir", "Ir", "Ir", "Ir", "Ir", "Ir", "Ir", "Ir", "Ir", "Ir", "Ir", "Ir", "Ir", "Ir", "Ir", "Ir", "Ir", "Ir", "Ir", "Ir", "Ir", "Ir", "Ir", "Ir", "Ir", "Ir", "Ir", "Ir", "Ir", "Ir", "Ir", "Ir", "Ir", "Ir", "Ir", "Ir", "Ir", "Ir", "Ir", "Ir"], "cell": [[11.5329, 0.0, 0.0], [0.0, 11.5329, 0.0], [0.0, 0.0, 11.5329]], "positions": [[0.001142, 0.002503, 0.005775], [0.001142, 1.916605, 1.919877], [1.915244, 0.002503, 1.919877], [1.915244, 1.916605, 0.005775], [0.001142, 0.002503, 3.839855], [0.001142, 1.924074, 5.772225], [1.922712, 0.002503, 5.772225], [1.922741, 1.924102, 3.846935], [0.001142, 0.002503, 7.704595], [0.001142, 1.916605, 9.624573], [1.915244, 0.002503, 9.624573], [1.922741, 1.924102, 7.697516], [0.001142, 3.836583, 0.005775], [0.001142, 5.768953, 1.927346], [1.922741, 3.843663, 1.927374], [1.922712, 5.768953, 0.005775], [0.001142, 3.863324, 3.866596], [0.001142, 5.768953, 5.772225], [1.92812, 3.845328, 5.772225], [1.92812, 5.768953, 3.8486], [0.001142, 3.863324, 7.677854], [0.001142, 5.768953, 9.617104], [1.922741, 3.843663, 9.617076], [1.92812, 5.768953, 7.695851], [0.001142, 7.701323, 0.005775], [0.001142, 9.621301, 1.919877], [1.922741, 7.694244, 1.927374], [1.915244, 9.621301, 0.005775], [0.001142, 7.674582, 3.866596], [0.001142, 9.613832, 5.772225], [1.92812, 7.692579, 5.772225], [1.922741, 9.613804, 3.846935], [0.001142, 7.674582, 7.677854], [0.001142, 9.621301, 9.624573], [1.922741, 7.694244, 9.617076], [1.922741, 9.613804, 7.697516], [3.835222, 0.002503, 0.005775], [3.842301, 1.924102, 1.927374], [5.767592, 0.002503, 1.927346], [5.767592, 1.924074, 0.005775], [3.861963, 0.002503, 3.866596], [3.843966, 1.929481, 5.772225], [5.767592, 0.002503, 5.772225], [5.767592, 1.929481, 3.8486], [3.861963, 0.002503, 7.677854], [3.842301, 1.924102, 9.617076], [5.767592, 0.002503, 9.617104], [5.767592, 1.929481, 7.695851], [3.861963, 3.863324, 0.005775], [3.843966, 5.768953, 1.932753], [5.767592, 3.845328, 1.932753], [5.767592, 5.768953, 0.005775], [3.843807, 3.845169, 3.848441], [3.847723, 5.768953, 5.772225], [5.767592, 3.849085, 5.772225], [5.767592, 5.768953, 3.852357], [3.843807, 3.845169, 7.69601], [3.843966, 5.768953, 9.611697], [5.767592, 3.845328, 9.611697], [5.767592, 5.768953, 7.692094], [3.861963, 7.674582, 0.005775], [3.842301, 9.613804, 1.927374], [5.767592, 7.692579, 1.932753], [5.767592, 9.613832, 0.005775], [3.843807, 7.692738, 3.848441], [3.843966, 9.608425, 5.772225], [5.767592, 7.688822, 5.772225], [5.767592, 9.608425, 3.8486], [3.843807, 7.692738, 7.69601], [3.842301, 9.613804, 9.617076], [5.767592, 7.692579, 9.611697], [5.767592, 9.608425, 7.695851], [7.699962, 0.002503, 0.005775], [7.692882, 1.924102, 1.927374], [9.61994, 0.002503, 1.919877], [9.61994, 1.916605, 0.005775], [7.673221, 0.002503, 3.866596], [7.691217, 1.929481, 5.772225], [9.612471, 0.002503, 5.772225], [9.612443, 1.924102, 3.846935], [7.673221, 0.002503, 7.677854], [7.692882, 1.924102, 9.617076], [9.61994, 0.002503, 9.624573], [9.612443, 1.924102, 7.697516], [7.673221, 3.863324, 0.005775], [7.691217, 5.768953, 1.932753], [9.612443, 3.843663, 1.927374], [9.612471, 5.768953, 0.005775], [7.691376, 3.845169, 3.848441], [7.68746, 5.768953, 5.772225], [9.607064, 3.845328, 5.772225], [9.607064, 5.768953, 3.8486], [7.691376, 3.845169, 7.69601], [7.691217, 5.768953, 9.611697], [9.612443, 3.843663, 9.617076], [9.607064, 5.768953, 7.695851], [7.673221, 7.674582, 0.005775], [7.692882, 9.613804, 1.927374], [9.612443, 7.694244, 1.927374], [9.61994, 9.621301, 0.005775], [7.691376, 7.692738, 3.848441], [7.691217, 9.608425, 5.772225], [9.607064, 7.692579, 5.772225], [9.612443, 9.613804, 3.846935], [7.691376, 7.692738, 7.69601], [7.692882, 9.613804, 9.617076], [9.612443, 7.694244, 9.617076], [9.612443, 9.613804, 7.697516]]}}, {"cell": "clean Σ5(210) tilt boundary", "k_mesh": [4, 4, 2], "energy_eV": -1051473.5005912539, "stress_GPa": [[4.3526, 0.0093, -0.1325], [0.0093, 4.9771, -0.5506], [-0.1325, -0.5506, -0.8542]], "total_site_moment_bohr_magnetons": 0.0, "start_made_by": "relaxation in the learned potential PET-OMat", "start_angstrom": {"symbols": ["Ir", "Ir", "Ir", "Ir", "Ir", "Ir", "Ir", "Ir", "Ir", "Ir", "Ir", "Ir", "Ir", "Ir", "Ir", "Ir", "Ir", "Ir", "Ir", "Ir", "Ir", "Ir", "Ir", "Ir", "Ir", "Ir", "Ir", "Ir", "Ir", "Ir", "Ir", "Ir", "Ir", "Ir", "Ir", "Ir", "Ir", "Ir", "Ir", "Ir", "Ir", "Ir", "Ir", "Ir", "Ir", "Ir", "Ir", "Ir", "Ir", "Ir", "Ir", "Ir", "Ir", "Ir", "Ir", "Ir", "Ir", "Ir", "Ir", "Ir", "Ir", "Ir", "Ir", "Ir", "Ir", "Ir", "Ir", "Ir", "Ir", "Ir", "Ir", "Ir", "Ir", "Ir", "Ir", "Ir", "Ir", "Ir", "Ir", "Ir", "Ir", "Ir", "Ir", "Ir", "Ir", "Ir", "Ir", "Ir"], "cell": [[7.6886, 0.0, 0.0], [0.0, 8.596116, 0.0], [1.890114, -0.787977, 19.69206]], "positions": [[5.745089, 3.503248, 15.555771], [5.747424, 0.955729, 16.19717], [3.823644, 2.66085, 17.117439], [3.823365, 0.11737, 18.029207], [5.74536, 1.806899, 18.804414], [9.588914, -0.77176, 19.70333], [1.931605, 1.735617, 0.910186], [3.853599, 3.425146, 1.685393], [3.85332, 0.881667, 2.597161], [1.929541, 2.586787, 3.51743], [1.931875, 0.039269, 4.158829], [3.830864, 1.742707, 14.346239], [5.760221, 3.463011, 13.145209], [1.914911, 0.926556, 12.472252], [3.837182, 2.613787, 11.614304], [3.838353, 0.076797, 10.681749], [1.916332, 1.771258, 9.8573], [3.838612, 3.46572, 9.032851], [3.839782, 0.92873, 8.100296], [5.762053, 2.61596, 7.242348], [1.916743, 0.079505, 6.569391], [3.8461, 1.79981, 5.368361], [7.667239, 7.801306, 15.555771], [7.669574, 5.253787, 16.19717], [5.745794, 6.958908, 17.117439], [5.745515, 4.415428, 18.029207], [7.66751, 6.104957, 18.804414], [3.822464, 3.526299, 19.70333], [3.853755, 6.033675, 0.910186], [5.775749, 7.723204, 1.685393], [5.77547, 5.179725, 2.597161], [3.851691, 6.884845, 3.51743], [3.854025, 4.337327, 4.158829], [5.753014, 6.040765, 14.346239], [7.682371, 7.761069, 13.145209], [3.837061, 5.224614, 12.472252], [5.759332, 6.911845, 11.614304], [5.760503, 4.374855, 10.681749], [3.838482, 6.069316, 9.8573], [5.760762, 7.763778, 9.032851], [5.761932, 5.226788, 8.100296], [7.684203, 6.914018, 7.242348], [3.838893, 4.377563, 6.569391], [5.76825, 6.097868, 5.368361], [1.900789, 3.503248, 15.555771], [1.903124, 0.955729, 16.19717], [7.667944, 2.66085, 17.117439], [7.667665, 0.11737, 18.029207], [1.90106, 1.806899, 18.804414], [5.744614, -0.77176, 19.70333], [5.775905, 1.735617, 0.910186], [7.697899, 3.425146, 1.685393], [7.69762, 0.881667, 2.597161], [5.773841, 2.586787, 3.51743], [5.776175, 0.039269, 4.158829], [7.675164, 1.742707, 14.346239], [1.915921, 3.463011, 13.145209], [5.759211, 0.926556, 12.472252], [7.681482, 2.613787, 11.614304], [7.682653, 0.076797, 10.681749], [5.760632, 1.771258, 9.8573], [7.682912, 3.46572, 9.032851], [7.684082, 0.92873, 8.100296], [1.917753, 2.61596, 7.242348], [5.761043, 0.079505, 6.569391], [7.6904, 1.79981, 5.368361], [3.822939, 7.801306, 15.555771], [3.825274, 5.253787, 16.19717], [1.901494, 6.958908, 17.117439], [1.901215, 4.415428, 18.029207], [3.82321, 6.104957, 18.804414], [7.666764, 3.526299, 19.70333], [7.698055, 6.033675, 0.910186], [1.931449, 7.723204, 1.685393], [1.93117, 5.179725, 2.597161], [7.695991, 6.884845, 3.51743], [7.698325, 4.337327, 4.158829], [1.908714, 6.040765, 14.346239], [3.838071, 7.761069, 13.145209], [7.681361, 5.224614, 12.472252], [1.915032, 6.911845, 11.614304], [1.916203, 4.374855, 10.681749], [7.682782, 6.069316, 9.8573], [1.916462, 7.763778, 9.032851], [1.917632, 5.226788, 8.100296], [3.839903, 6.914018, 7.242348], [7.683193, 4.377563, 6.569391], [1.92395, 6.097868, 5.368361]]}, "relaxed_by_dft_angstrom": {"symbols": ["Ir", "Ir", "Ir", "Ir", "Ir", "Ir", "Ir", "Ir", "Ir", "Ir", "Ir", "Ir", "Ir", "Ir", "Ir", "Ir", "Ir", "Ir", "Ir", "Ir", "Ir", "Ir", "Ir", "Ir", "Ir", "Ir", "Ir", "Ir", "Ir", "Ir", "Ir", "Ir", "Ir", "Ir", "Ir", "Ir", "Ir", "Ir", "Ir", "Ir", "Ir", "Ir", "Ir", "Ir", "Ir", "Ir", "Ir", "Ir", "Ir", "Ir", "Ir", "Ir", "Ir", "Ir", "Ir", "Ir", "Ir", "Ir", "Ir", "Ir", "Ir", "Ir", "Ir", "Ir", "Ir", "Ir", "Ir", "Ir", "Ir", "Ir", "Ir", "Ir", "Ir", "Ir", "Ir", "Ir", "Ir", "Ir", "Ir", "Ir", "Ir", "Ir", "Ir", "Ir", "Ir", "Ir", "Ir", "Ir"], "cell": [[7.6886, 0.0, 0.0], [0.0, 8.596116, 0.0], [1.890114, -0.787977, 19.69206]], "positions": [[5.74507, 3.507151, 15.552543], [5.747005, 0.956034, 16.211395], [3.823816, 2.675228, 17.130633], [3.823173, 0.119091, 18.03017], [5.745044, 1.812595, 18.803664], [9.588914, -0.771759, 19.70333], [1.93192, 1.729922, 0.910936], [3.853791, 3.423425, 1.68443], [3.853148, 0.867288, 2.583967], [1.929959, 2.586482, 3.503205], [1.931894, 0.035366, 4.162057], [3.831095, 1.735178, 14.336162], [5.760134, 3.450643, 13.148311], [1.9144, 0.919624, 12.457436], [3.837119, 2.622709, 11.604818], [3.838188, 0.066675, 10.683471], [1.916332, 1.771258, 9.8573], [3.838776, 3.475842, 9.031129], [3.839846, 0.919807, 8.109782], [5.762564, 2.622892, 7.257164], [1.91683, 0.091873, 6.566289], [3.84587, 1.807338, 5.378438], [7.66722, 7.805209, 15.552543], [7.669155, 5.254092, 16.211395], [5.745966, 6.973286, 17.130633], [5.745323, 4.417149, 18.03017], [7.667194, 6.110653, 18.803664], [3.822464, 3.526299, 19.70333], [3.85407, 6.02798, 0.910936], [5.775941, 7.721483, 1.68443], [5.775298, 5.165346, 2.583967], [3.852109, 6.88454, 3.503205], [3.854044, 4.333424, 4.162057], [5.753245, 6.033236, 14.336162], [7.682284, 7.748701, 13.148311], [3.83655, 5.217682, 12.457436], [5.759269, 6.920767, 11.604818], [5.760338, 4.364733, 10.683471], [3.838482, 6.069316, 9.8573], [5.760926, 7.7739, 9.031129], [5.761996, 5.217865, 8.109782], [7.684714, 6.92095, 7.257164], [3.83898, 4.389931, 6.566289], [5.76802, 6.105396, 5.378438], [1.90077, 3.507151, 15.552543], [1.902705, 0.956034, 16.211395], [7.668116, 2.675228, 17.130633], [7.667473, 0.119091, 18.03017], [1.900744, 1.812595, 18.803664], [5.744614, -0.771759, 19.70333], [5.77622, 1.729922, 0.910936], [7.698091, 3.423425, 1.68443], [7.697448, 0.867288, 2.583967], [5.774259, 2.586482, 3.503205], [5.776194, 0.035366, 4.162057], [7.675395, 1.735178, 14.336162], [1.915834, 3.450643, 13.148311], [5.7587, 0.919624, 12.457436], [7.681419, 2.622709, 11.604818], [7.682488, 0.066675, 10.683471], [5.760632, 1.771258, 9.8573], [7.683076, 3.475842, 9.031129], [7.684146, 0.919807, 8.109782], [1.918264, 2.622892, 7.257164], [5.76113, 0.091873, 6.566289], [7.69017, 1.807338, 5.378438], [3.82292, 7.805209, 15.552543], [3.824855, 5.254092, 16.211395], [1.901666, 6.973286, 17.130633], [1.901023, 4.417149, 18.03017], [3.822894, 6.110653, 18.803664], [7.666764, 3.526299, 19.70333], [7.69837, 6.02798, 0.910936], [1.931641, 7.721483, 1.68443], [1.930998, 5.165346, 2.583967], [7.696409, 6.88454, 3.503205], [7.698344, 4.333424, 4.162057], [1.908945, 6.033236, 14.336162], [3.837984, 7.748701, 13.148311], [7.68085, 5.217682, 12.457436], [1.914969, 6.920767, 11.604818], [1.916038, 4.364733, 10.683471], [7.682782, 6.069316, 9.8573], [1.916626, 7.7739, 9.031129], [1.917696, 5.217865, 8.109782], [3.840414, 6.92095, 7.257164], [7.68328, 4.389931, 6.566289], [1.92372, 6.105396, 5.378438]]}}, {"cell": "Σ5(210) tilt boundary with one Ti", "site": "in place of one Ir, 0.1 Å from site 7, 12 neighbours at 2.57–2.83 Å and the next at 3.71", "energy_from_the_grain_eV": -0.219, "k_mesh": [4, 4, 2], "energy_eV": -1042032.3202387316, "stress_GPa": [[4.2171, 0.0105, -0.1375], [0.0105, 4.6128, -0.3848], [-0.1375, -0.3848, -0.7328]], "total_site_moment_bohr_magnetons": 0.0, "start_made_by": "relaxation in the learned potential PET-OMat", "start_angstrom": {"symbols": ["Ir", "Ir", "Ir", "Ir", "Ir", "Ir", "Ir", "Ir", "Ir", "Ir", "Ir", "Ir", "Ir", "Ir", "Ir", "Ir", "Ir", "Ir", "Ti", "Ir", "Ir", "Ir", "Ir", "Ir", "Ir", "Ir", "Ir", "Ir", "Ir", "Ir", "Ir", "Ir", "Ir", "Ir", "Ir", "Ir", "Ir", "Ir", "Ir", "Ir", "Ir", "Ir", "Ir", "Ir", "Ir", "Ir", "Ir", "Ir", "Ir", "Ir", "Ir", "Ir", "Ir", "Ir", "Ir", "Ir", "Ir", "Ir", "Ir", "Ir", "Ir", "Ir", "Ir", "Ir", "Ir", "Ir", "Ir", "Ir", "Ir", "Ir", "Ir", "Ir", "Ir", "Ir", "Ir", "Ir", "Ir", "Ir", "Ir", "Ir", "Ir", "Ir", "Ir", "Ir", "Ir", "Ir", "Ir", "Ir"], "cell": [[7.6886, 0.0, 0.0], [0.0, 8.596116, 0.0], [1.890114, -0.787977, 19.69206]], "positions": [[5.745822, 3.517241, 15.555073], [5.747285, 0.963903, 16.217881], [3.825628, 2.683934, 17.135743], [3.824722, 0.127334, 18.030511], [5.74564, 1.82245, 18.810714], [9.590193, -0.760468, 19.709658], [1.931759, 1.741931, 0.916414], [3.855039, 3.436152, 1.691222], [3.854313, 0.879849, 2.585658], [1.927656, 2.602599, 3.504227], [1.945218, 0.056438, 4.165523], [3.830592, 1.739288, 14.334979], [5.759202, 3.43942, 13.148096], [1.911509, 0.911287, 12.46892], [3.836073, 2.60971, 11.597421], [3.836969, 0.05799, 10.669087], [1.91993, 1.761396, 9.865979], [3.83763, 3.44226, 9.027653], [3.837634, 0.908766, 8.04864], [5.767075, 2.600009, 7.275933], [1.898682, 0.082775, 6.576523], [3.846153, 1.830083, 5.362881], [7.668214, 7.814936, 15.558222], [7.67049, 5.26247, 16.218841], [5.748028, 6.980901, 17.137536], [5.747261, 4.425852, 18.03563], [7.668054, 6.120721, 18.811267], [3.823812, 3.537297, 19.708039], [3.855324, 6.039599, 0.917887], [5.778505, 7.732959, 1.689572], [5.779432, 5.17967, 2.589879], [3.853176, 6.901099, 3.515536], [3.855155, 4.362593, 4.161908], [5.755034, 6.033238, 14.346542], [7.680662, 7.743534, 13.154199], [3.835027, 5.219171, 12.464721], [5.759104, 6.919899, 11.615079], [5.75513, 4.360924, 10.686009], [3.837157, 6.092342, 9.872179], [5.748607, 7.771504, 9.035834], [5.746742, 5.202497, 8.117671], [7.683076, 6.915789, 7.306742], [3.835869, 4.329198, 6.565141], [5.767626, 6.101924, 5.394382], [1.90218, 3.517117, 15.555232], [1.904924, 0.963858, 16.21754], [7.668841, 2.682551, 17.134896], [7.668663, 0.128183, 18.036723], [1.902736, 1.82179, 18.804741], [5.745393, -0.761579, 19.707435], [5.778838, 1.741953, 0.915813], [7.699313, 3.438034, 1.680252], [7.698555, 0.87949, 2.597796], [5.778993, 2.602966, 3.503762], [5.764348, 0.056967, 4.165879], [7.67433, 1.740586, 14.353115], [1.913445, 3.439397, 13.14826], [5.759301, 0.911266, 12.468597], [7.680538, 2.624737, 11.614714], [7.681259, 0.057143, 10.686976], [5.754164, 1.761626, 9.865669], [7.681472, 3.468256, 9.026253], [7.682796, 0.91343, 8.109469], [1.91135, 2.599888, 7.276878], [5.77627, 0.082876, 6.577865], [7.689829, 1.823733, 5.376194], [3.823984, 7.804393, 15.557675], [3.826104, 5.259467, 16.21938], [1.902112, 6.98079, 17.137651], [1.901796, 4.426439, 18.035938], [3.824635, 6.120793, 18.810778], [7.667446, 3.537311, 19.708141], [7.699616, 6.041308, 0.917662], [1.931545, 7.733224, 1.688925], [1.929209, 5.179539, 2.589204], [7.697282, 6.900729, 3.518831], [7.699517, 4.335138, 4.164612], [1.905253, 6.033761, 14.349182], [3.836129, 7.758655, 13.16188], [7.679683, 5.211356, 12.483678], [1.912822, 6.920268, 11.614494], [1.91825, 4.361245, 10.686027], [7.681307, 6.037653, 9.883512], [1.926651, 7.772486, 9.034772], [1.930498, 5.202977, 8.118355], [3.83944, 6.900143, 7.269012], [7.682098, 4.432482, 6.566347], [1.921723, 6.099037, 5.394087]]}, "relaxed_by_dft_angstrom": {"symbols": ["Ir", "Ir", "Ir", "Ir", "Ir", "Ir", "Ir", "Ir", "Ir", "Ir", "Ir", "Ir", "Ir", "Ir", "Ir", "Ir", "Ir", "Ir", "Ti", "Ir", "Ir", "Ir", "Ir", "Ir", "Ir", "Ir", "Ir", "Ir", "Ir", "Ir", "Ir", "Ir", "Ir", "Ir", "Ir", "Ir", "Ir", "Ir", "Ir", "Ir", "Ir", "Ir", "Ir", "Ir", "Ir", "Ir", "Ir", "Ir", "Ir", "Ir", "Ir", "Ir", "Ir", "Ir", "Ir", "Ir", "Ir", "Ir", "Ir", "Ir", "Ir", "Ir", "Ir", "Ir", "Ir", "Ir", "Ir", "Ir", "Ir", "Ir", "Ir", "Ir", "Ir", "Ir", "Ir", "Ir", "Ir", "Ir", "Ir", "Ir", "Ir", "Ir", "Ir", "Ir", "Ir", "Ir", "Ir", "Ir"], "cell": [[7.6886, 0.0, 0.0], [0.0, 8.596116, 0.0], [1.890114, -0.787977, 19.69206]], "positions": [[5.745276, 3.510161, 15.557623], [5.744418, 0.958498, 16.216735], [3.824773, 2.681217, 17.137503], [3.823213, 0.123734, 18.03233], [5.74509, 1.817453, 18.812373], [9.588992, -0.7639, 19.71194], [1.930105, 1.737086, 0.918038], [3.853778, 3.430389, 1.691174], [3.853035, 0.881902, 2.597606], [1.923452, 2.593869, 3.505238], [1.949898, 0.046652, 4.167487], [3.831768, 1.739474, 14.318585], [5.762061, 3.446203, 13.148148], [1.910296, 0.914516, 12.468281], [3.836883, 2.615654, 11.599928], [3.837993, 0.068371, 10.666187], [1.921489, 1.765279, 9.861234], [3.838618, 3.437841, 9.027327], [3.838665, 0.9261, 8.026489], [5.774288, 2.606042, 7.268716], [1.894777, 0.086959, 6.576745], [3.846792, 1.817769, 5.342039], [7.667291, 7.809106, 15.560892], [7.669577, 5.258828, 16.217821], [5.747783, 6.97702, 17.139335], [5.74539, 4.42149, 18.036596], [7.666609, 6.115832, 18.813542], [3.822583, 3.534161, 19.710229], [3.854217, 6.03485, 0.917383], [5.778272, 7.726792, 1.69171], [5.776893, 5.174094, 2.593622], [3.851858, 6.894259, 3.508973], [3.854159, 4.352883, 4.165028], [5.759234, 6.029949, 14.339327], [7.681759, 7.751948, 13.155377], [3.836409, 5.224809, 12.458086], [5.760041, 6.926105, 11.615986], [5.749457, 4.37063, 10.684969], [3.838316, 6.09584, 9.864625], [5.745871, 7.779853, 9.03533], [5.747361, 5.216046, 8.115549], [7.683696, 6.926387, 7.305211], [3.838049, 4.33389, 6.569506], [5.773377, 6.099768, 5.394207], [1.901426, 3.510304, 15.5572], [1.905349, 0.959361, 16.21752], [7.667388, 2.679214, 17.136984], [7.667699, 0.124946, 18.03783], [1.901051, 1.818006, 18.806047], [5.744728, -0.763681, 19.711229], [5.778241, 1.737411, 0.917576], [7.698019, 3.432059, 1.684043], [7.697397, 0.873372, 2.601859], [5.780544, 2.594777, 3.506875], [5.756886, 0.047753, 4.167257], [7.67529, 1.741629, 14.351901], [1.912925, 3.446058, 13.148215], [5.762756, 0.91429, 12.467908], [7.681286, 2.630565, 11.612826], [7.682358, 0.056835, 10.68779], [5.755222, 1.765764, 9.861197], [7.68317, 3.478017, 9.028928], [7.684068, 0.925642, 8.121863], [1.906795, 2.606198, 7.269725], [5.783325, 0.08724, 6.577767], [7.688969, 1.826712, 5.401297], [3.823297, 7.79577, 15.560497], [3.824452, 5.254576, 16.217807], [1.900102, 6.978261, 17.139792], [1.901342, 4.42175, 18.035824], [3.823701, 6.116654, 18.810774], [7.666877, 3.53426, 19.709839], [7.698263, 6.036294, 0.920855], [1.929385, 7.727643, 1.690999], [1.929765, 5.173347, 2.591918], [7.696591, 6.895538, 3.518774], [7.698867, 4.330206, 4.164711], [1.903502, 6.028664, 14.34007], [3.838182, 7.77024, 13.166133], [7.680657, 5.214174, 12.485522], [1.913783, 6.926095, 11.616315], [1.926346, 4.371424, 10.684895], [7.682262, 6.038625, 9.884109], [1.931293, 7.779741, 9.035105], [1.931456, 5.216304, 8.114898], [3.840957, 6.907322, 7.26266], [7.682692, 4.443224, 6.568956], [1.918319, 6.097532, 5.396434]]}}, {"cell": "Σ5(210) tilt boundary with one Ti", "site": "in place of one Ir, 0.1 Å from site 6, 12 neighbours at 2.59–2.88 Å and the next at 3.72", "energy_from_the_grain_eV": -0.127, "k_mesh": [4, 4, 2], "energy_eV": -1042032.2286291858, "stress_GPa": [[4.2334, 0.0065, -0.1369], [0.0065, 4.5518, -0.3831], [-0.1369, -0.3831, -0.7239]], "total_site_moment_bohr_magnetons": 0.0, "start_made_by": "relaxation in the learned potential PET-OMat", "start_angstrom": {"symbols": ["Ir", "Ir", "Ir", "Ir", "Ir", "Ir", "Ir", "Ir", "Ti", "Ir", "Ir", "Ir", "Ir", "Ir", "Ir", "Ir", "Ir", "Ir", "Ir", "Ir", "Ir", "Ir", "Ir", "Ir", "Ir", "Ir", "Ir", "Ir", "Ir", "Ir", "Ir", "Ir", "Ir", "Ir", "Ir", "Ir", "Ir", "Ir", "Ir", "Ir", "Ir", "Ir", "Ir", "Ir", "Ir", "Ir", "Ir", "Ir", "Ir", "Ir", "Ir", "Ir", "Ir", "Ir", "Ir", "Ir", "Ir", "Ir", "Ir", "Ir", "Ir", "Ir", "Ir", "Ir", "Ir", "Ir", "Ir", "Ir", "Ir", "Ir", "Ir", "Ir", "Ir", "Ir", "Ir", "Ir", "Ir", "Ir", "Ir", "Ir", "Ir", "Ir", "Ir", "Ir", "Ir", "Ir", "Ir", "Ir"], "cell": [[7.6886, 0.0, 0.0], [0.0, 8.596116, 0.0], [1.890114, -0.787977, 19.69206]], "positions": [[5.746939, 3.482255, 15.561819], [5.749017, 0.939524, 16.226657], [3.82397, 2.654212, 17.144369], [3.825986, 0.097796, 18.033103], [5.746828, 1.787936, 18.823256], [9.5909, -0.78869, 19.714088], [1.943588, 1.707241, 0.920163], [3.855875, 3.385049, 1.699313], [3.855874, 0.852135, 2.655776], [1.925151, 2.561214, 3.499908], [1.916652, 0.019819, 4.162204], [3.831588, 1.739431, 14.351794], [5.756041, 3.479397, 13.155379], [1.913385, 0.942892, 12.461338], [3.835687, 2.648379, 11.606336], [3.835883, 0.093306, 10.687195], [1.912938, 1.79841, 9.864638], [3.83607, 3.50461, 9.034006], [3.837552, 0.947526, 8.116618], [5.762966, 2.65037, 7.268209], [1.925349, 0.12722, 6.57179], [3.84383, 1.837509, 5.406281], [7.676211, 7.786288, 15.552401], [7.67943, 5.236591, 16.216826], [5.747837, 6.938894, 17.095796], [5.747333, 4.398024, 18.037145], [7.667556, 6.096615, 18.805273], [3.824727, 3.51246, 19.715928], [3.856174, 6.041544, 0.908198], [5.769243, 7.709765, 1.688843], [5.763583, 5.147425, 2.587309], [3.85359, 6.862926, 3.499613], [3.856396, 4.272088, 4.173802], [5.751408, 6.041036, 14.378469], [7.681343, 7.778016, 13.149614], [3.837237, 5.241276, 12.464997], [5.757036, 6.946645, 11.606843], [5.757712, 4.392567, 10.688194], [3.836428, 6.095559, 9.862017], [5.760073, 7.800159, 9.035497], [5.76268, 5.246131, 8.112925], [7.682797, 6.947599, 7.25379], [3.836218, 4.431611, 6.574063], [5.7691, 6.100121, 5.375031], [1.90274, 3.481085, 15.555703], [1.904221, 0.939982, 16.207116], [7.671624, 2.65451, 17.144699], [7.668764, 0.097662, 18.032889], [1.902682, 1.803469, 18.796778], [5.74678, -0.792293, 19.715453], [5.768623, 1.706941, 0.92022], [7.699948, 3.400936, 1.701427], [7.699373, 0.853839, 2.589936], [5.783496, 2.560591, 3.498419], [5.796081, 0.018907, 4.163301], [7.672051, 1.739388, 14.349798], [1.91486, 3.480283, 13.152564], [5.755755, 0.941785, 12.463809], [7.6789, 2.645548, 11.614931], [7.680483, 0.094197, 10.685154], [5.759547, 1.797967, 9.865052], [7.681392, 3.504505, 9.045834], [7.682075, 0.945805, 8.105452], [1.913613, 2.65062, 7.267548], [5.747131, 0.126861, 6.572244], [7.688034, 1.828469, 5.39985], [3.817559, 7.786526, 15.552879], [3.817882, 5.236607, 16.216808], [1.90345, 6.963818, 17.143338], [1.903163, 4.402309, 18.023073], [3.826797, 6.096846, 18.805072], [7.668008, 3.512454, 19.71623], [7.700647, 5.982335, 0.899609], [1.942903, 7.710024, 1.689099], [1.947024, 5.147016, 2.586755], [7.699446, 6.876642, 3.469476], [7.700708, 4.367792, 4.169538], [1.907072, 6.036036, 14.343831], [3.833901, 7.777265, 13.150389], [7.676284, 5.241413, 12.464026], [1.913356, 6.945089, 11.605784], [1.914361, 4.393385, 10.688187], [7.680346, 6.096526, 9.86245], [1.912991, 7.800124, 9.034896], [1.912489, 5.246618, 8.112416], [3.838132, 6.948576, 7.256839], [7.680072, 4.40469, 6.574072], [1.920001, 6.1019, 5.376049]]}, "relaxed_by_dft_angstrom": {"symbols": ["Ir", "Ir", "Ir", "Ir", "Ir", "Ir", "Ir", "Ir", "Ti", "Ir", "Ir", "Ir", "Ir", "Ir", "Ir", "Ir", "Ir", "Ir", "Ir", "Ir", "Ir", "Ir", "Ir", "Ir", "Ir", "Ir", "Ir", "Ir", "Ir", "Ir", "Ir", "Ir", "Ir", "Ir", "Ir", "Ir", "Ir", "Ir", "Ir", "Ir", "Ir", "Ir", "Ir", "Ir", "Ir", "Ir", "Ir", "Ir", "Ir", "Ir", "Ir", "Ir", "Ir", "Ir", "Ir", "Ir", "Ir", "Ir", "Ir", "Ir", "Ir", "Ir", "Ir", "Ir", "Ir", "Ir", "Ir", "Ir", "Ir", "Ir", "Ir", "Ir", "Ir", "Ir", "Ir", "Ir", "Ir", "Ir", "Ir", "Ir", "Ir", "Ir", "Ir", "Ir", "Ir", "Ir", "Ir", "Ir"], "cell": [[7.6886, 0.0, 0.0], [0.0, 8.596116, 0.0], [1.890114, -0.787977, 19.69206]], "positions": [[5.745773, 3.473549, 15.565042], [5.747987, 0.937517, 16.227431], [3.820117, 2.65328, 17.145175], [3.821316, 0.097237, 18.034309], [5.745281, 1.786802, 18.825152], [9.589193, -0.794602, 19.711097], [1.94529, 1.705171, 0.925549], [3.85349, 3.383779, 1.700661], [3.854418, 0.870209, 2.690572], [1.917384, 2.563203, 3.501566], [1.904929, 0.022952, 4.164609], [3.835687, 1.739, 14.356476], [5.758751, 3.484634, 13.155532], [1.914993, 0.942272, 12.45901], [3.837402, 2.647724, 11.605151], [3.837667, 0.095227, 10.682201], [1.914377, 1.798581, 9.862285], [3.838022, 3.501756, 9.034247], [3.839196, 0.951497, 8.102356], [5.763807, 2.644007, 7.261421], [1.929168, 0.116337, 6.571346], [3.845283, 1.826939, 5.409429], [7.673961, 7.782352, 15.553912], [7.677885, 5.235048, 16.218688], [5.746371, 6.942593, 17.096501], [5.745632, 4.400188, 18.038848], [7.663003, 6.096067, 18.806409], [3.827785, 3.517133, 19.716895], [3.854153, 6.044078, 0.909637], [5.762724, 7.715265, 1.6893], [5.761916, 5.157021, 2.591092], [3.851751, 6.865938, 3.50169], [3.855255, 4.277984, 4.171992], [5.752472, 6.038039, 14.388988], [7.684053, 7.780803, 13.149456], [3.839867, 5.241982, 12.460962], [5.759289, 6.949696, 11.603142], [5.759711, 4.393494, 10.686045], [3.837946, 6.095266, 9.86191], [5.762219, 7.797765, 9.03258], [5.763139, 5.243375, 8.109642], [7.684383, 6.944718, 7.248045], [3.838669, 4.423382, 6.573403], [5.776747, 6.094331, 5.374382], [1.901664, 3.476612, 15.555604], [1.902, 0.935533, 16.210354], [7.672513, 2.653688, 17.145817], [7.670035, 0.097523, 18.035082], [1.901321, 1.804313, 18.801934], [5.744568, -0.781689, 19.716229], [5.763197, 1.704899, 0.92537], [7.698179, 3.407789, 1.699911], [7.697263, 0.863109, 2.579325], [5.785923, 2.56294, 3.50098], [5.802722, 0.021817, 4.165615], [7.669551, 1.738659, 14.351996], [1.91638, 3.479609, 13.153157], [5.757419, 0.943302, 12.462605], [7.680574, 2.646842, 11.612195], [7.682068, 0.093787, 10.683099], [5.761652, 1.797622, 9.862494], [7.683208, 3.500983, 9.040855], [7.684289, 0.944395, 8.100369], [1.916425, 2.643946, 7.260392], [5.749744, 0.116499, 6.572031], [7.690468, 1.828889, 5.388341], [3.817299, 7.783215, 15.553328], [3.81654, 5.23574, 16.218253], [1.902092, 6.962799, 17.14362], [1.901532, 4.400285, 18.024254], [3.827778, 6.096384, 18.806256], [7.661961, 3.517285, 19.717309], [7.698887, 5.982782, 0.902406], [1.945438, 7.715012, 1.689758], [1.945042, 5.157009, 2.591197], [7.696821, 6.880647, 3.469593], [7.699077, 4.374319, 4.167632], [1.907918, 6.037011, 14.336159], [3.835705, 7.77977, 13.149438], [7.677072, 5.241652, 12.464721], [1.914238, 6.944237, 11.606097], [1.915701, 4.393677, 10.686281], [7.682183, 6.095319, 9.85899], [1.914499, 7.797148, 9.032722], [1.915474, 5.244155, 8.107994], [3.839807, 6.944404, 7.260017], [7.682084, 4.402187, 6.576311], [1.91417, 6.096243, 5.37558]]}}, {"cell": "Σ5(210) tilt boundary with one Ti", "site": "in place of one Ir, 0.1 Å from site 4, 11 neighbours at 2.60–2.85 Å and the next at 3.60", "energy_from_the_grain_eV": -0.078, "k_mesh": [4, 4, 2], "energy_eV": -1042032.1793154876, "stress_GPa": [[3.891, 0.0142, -0.1261], [0.0142, 4.4988, -0.13], [-0.1261, -0.13, -0.5669]], "total_site_moment_bohr_magnetons": 0.0, "start_made_by": "relaxation in the learned potential PET-OMat", "start_angstrom": {"symbols": ["Ir", "Ir", "Ir", "Ir", "Ir", "Ir", "Ir", "Ir", "Ir", "Ir", "Ir", "Ir", "Ir", "Ir", "Ir", "Ir", "Ir", "Ir", "Ir", "Ir", "Ir", "Ir", "Ir", "Ir", "Ir", "Ir", "Ir", "Ir", "Ir", "Ir", "Ir", "Ir", "Ir", "Ir", "Ir", "Ir", "Ir", "Ir", "Ir", "Ir", "Ir", "Ir", "Ir", "Ir", "Ir", "Ti", "Ir", "Ir", "Ir", "Ir", "Ir", "Ir", "Ir", "Ir", "Ir", "Ir", "Ir", "Ir", "Ir", "Ir", "Ir", "Ir", "Ir", "Ir", "Ir", "Ir", "Ir", "Ir", "Ir", "Ir", "Ir", "Ir", "Ir", "Ir", "Ir", "Ir", "Ir", "Ir", "Ir", "Ir", "Ir", "Ir", "Ir", "Ir", "Ir", "Ir", "Ir", "Ir"], "cell": [[7.6886, 0.0, 0.0], [0.0, 8.596116, 0.0], [1.890114, -0.787977, 19.69206]], "positions": [[5.747315, 3.44282, 15.558302], [5.748569, 0.903775, 16.222696], [3.812664, 2.595231, 17.117535], [3.818465, 0.058857, 18.026812], [5.74821, 1.752615, 18.805441], [9.591349, -0.829713, 19.695691], [1.931138, 1.676045, 0.908607], [3.856936, 3.366161, 1.680348], [3.856407, 0.821688, 2.594348], [1.936742, 2.543424, 3.512259], [1.933403, -0.020125, 4.168131], [3.86889, 1.739467, 14.387833], [5.756479, 3.548904, 13.147958], [1.911783, 0.998737, 12.504352], [3.830585, 2.695316, 11.613637], [3.831085, 0.142522, 10.687887], [1.913218, 1.844869, 9.875816], [3.836349, 3.548521, 9.033675], [3.837032, 0.987172, 8.111911], [5.760298, 2.684517, 7.262995], [1.912664, 0.165403, 6.570719], [3.842065, 1.823868, 5.414918], [7.63351, 7.73435, 15.56635], [7.673576, 5.203771, 16.212728], [5.748302, 6.92401, 17.165414], [5.748104, 4.375253, 18.030087], [7.677303, 6.039662, 18.803658], [3.821949, 3.461889, 19.70437], [3.857249, 5.96692, 0.917699], [5.777216, 7.667593, 1.680287], [5.776236, 5.117131, 2.589314], [3.855022, 6.842404, 3.511696], [3.857987, 4.277323, 4.169142], [5.75218, 6.009487, 14.320864], [7.6804, 7.840729, 13.159867], [3.830972, 5.28775, 12.462138], [5.756787, 6.989315, 11.615562], [5.75728, 4.440079, 10.679485], [3.835354, 6.143129, 9.867032], [5.757636, 7.848975, 9.036562], [5.75899, 5.286262, 8.108718], [7.68064, 6.982864, 7.264887], [3.834046, 4.462095, 6.571667], [5.764759, 6.118552, 5.407157], [1.903781, 3.418953, 15.563238], [1.905439, 0.897359, 16.124884], [7.684129, 2.594576, 17.116432], [7.677178, 0.058242, 18.026939], [1.903434, 1.741248, 18.780416], [5.746933, -0.834559, 19.73111], [5.783329, 1.676077, 0.908721], [7.700952, 3.37687, 1.709349], [7.700736, 0.818296, 2.580428], [5.774124, 2.543329, 3.512295], [5.782586, -0.020032, 4.168115], [7.632834, 1.739175, 14.389143], [1.913075, 3.558596, 13.173885], [5.756008, 0.986087, 12.446852], [7.682846, 2.695152, 11.614587], [7.683634, 0.142532, 10.687499], [5.75744, 1.845318, 9.871066], [7.679408, 3.547487, 9.03487], [7.680617, 0.987274, 8.112248], [1.914505, 2.683422, 7.268206], [5.757429, 0.1652, 6.570666], [7.686977, 1.820012, 5.408776], [3.862388, 7.734082, 15.566446], [3.824712, 5.203476, 16.21289], [1.904409, 6.925589, 17.113243], [1.903053, 4.330293, 18.018649], [3.818457, 6.03953, 18.803379], [7.672363, 3.461949, 19.704424], [7.701549, 5.965274, 0.912379], [1.936633, 7.667562, 1.680264], [1.936602, 5.116645, 2.588952], [7.700172, 6.843698, 3.502179], [7.7023, 4.277677, 4.168435], [1.907085, 6.12334, 14.340663], [3.833567, 7.84016, 13.159945], [7.68118, 5.287935, 12.46141], [1.912348, 6.994957, 11.61151], [1.913264, 4.439298, 10.685181], [7.679718, 6.142899, 9.86686], [1.913791, 7.848991, 9.03522], [1.914314, 5.285616, 8.111523], [3.838457, 6.982557, 7.264445], [7.680267, 4.46476, 6.570283], [1.919688, 6.119387, 5.411246]]}, "relaxed_by_dft_angstrom": {"symbols": ["Ir", "Ir", "Ir", "Ir", "Ir", "Ir", "Ir", "Ir", "Ir", "Ir", "Ir", "Ir", "Ir", "Ir", "Ir", "Ir", "Ir", "Ir", "Ir", "Ir", "Ir", "Ir", "Ir", "Ir", "Ir", "Ir", "Ir", "Ir", "Ir", "Ir", "Ir", "Ir", "Ir", "Ir", "Ir", "Ir", "Ir", "Ir", "Ir", "Ir", "Ir", "Ir", "Ir", "Ir", "Ir", "Ti", "Ir", "Ir", "Ir", "Ir", "Ir", "Ir", "Ir", "Ir", "Ir", "Ir", "Ir", "Ir", "Ir", "Ir", "Ir", "Ir", "Ir", "Ir", "Ir", "Ir", "Ir", "Ir", "Ir", "Ir", "Ir", "Ir", "Ir", "Ir", "Ir", "Ir", "Ir", "Ir", "Ir", "Ir", "Ir", "Ir", "Ir", "Ir", "Ir", "Ir", "Ir", "Ir"], "cell": [[7.6886, 0.0, 0.0], [0.0, 8.596116, 0.0], [1.890114, -0.787977, 19.69206]], "positions": [[5.747323, 3.429527, 15.562425], [5.748125, 0.895093, 16.225208], [3.809104, 2.581631, 17.108429], [3.818042, 0.047682, 18.026975], [5.746224, 1.742301, 18.806815], [9.590244, -0.839078, 19.695522], [1.929134, 1.665626, 0.903341], [3.855257, 3.354694, 1.674912], [3.854355, 0.817031, 2.593685], [1.934694, 2.538203, 3.511463], [1.932283, -0.029238, 4.169867], [3.876111, 1.739294, 14.400708], [5.758725, 3.561661, 13.14771], [1.913078, 1.008045, 12.504982], [3.833936, 2.707335, 11.610195], [3.834918, 0.154899, 10.685979], [1.91516, 1.858228, 9.875567], [3.837326, 3.560892, 9.031203], [3.83967, 0.998643, 8.106695], [5.76106, 2.69357, 7.263369], [1.913956, 0.177539, 6.571206], [3.843874, 1.82807, 5.419215], [7.632094, 7.722215, 15.566895], [7.66813, 5.195447, 16.210652], [5.747161, 6.914072, 17.166929], [5.746974, 4.368062, 18.024976], [7.676617, 6.027488, 18.800752], [3.821875, 3.453385, 19.704802], [3.855513, 5.95471, 0.915855], [5.776525, 7.658588, 1.678325], [5.775586, 5.112081, 2.589972], [3.852659, 6.83676, 3.514837], [3.856721, 4.268936, 4.170153], [5.752792, 6.00821, 14.32764], [7.684641, 7.844932, 13.157521], [3.829786, 5.295338, 12.465882], [5.757914, 6.99747, 11.616228], [5.75878, 4.452906, 10.676165], [3.836995, 6.154963, 9.866614], [5.758932, 7.859858, 9.033834], [5.76061, 5.2981, 8.103262], [7.682405, 6.99345, 7.265632], [3.836877, 4.470692, 6.571238], [5.765227, 6.124949, 5.414349], [1.902406, 3.429835, 15.563172], [1.904265, 0.887352, 16.098824], [7.685073, 2.581699, 17.108795], [7.674918, 0.047676, 18.026942], [1.902295, 1.728458, 18.77575], [5.745717, -0.847551, 19.731091], [5.781877, 1.665231, 0.902788], [7.699048, 3.367063, 1.708024], [7.699045, 0.813676, 2.580567], [5.771245, 2.537778, 3.511642], [5.779768, -0.028654, 4.169493], [7.624941, 1.738796, 14.400375], [1.914955, 3.565521, 13.171301], [5.757209, 0.994408, 12.45703], [7.682218, 2.706984, 11.610564], [7.682851, 0.155369, 10.685855], [5.758561, 1.855905, 9.872815], [7.681639, 3.559404, 9.032654], [7.681563, 0.999767, 8.109028], [1.916763, 2.69165, 7.267926], [5.761698, 0.175134, 6.570733], [7.687282, 1.827205, 5.421126], [3.862368, 7.722525, 15.567045], [3.828092, 5.195745, 16.210355], [1.903011, 6.919487, 17.11735], [1.902511, 4.313783, 18.023075], [3.816604, 6.027524, 18.801076], [7.669936, 3.453446, 19.704937], [7.699691, 5.955099, 0.911543], [1.933661, 7.658373, 1.678879], [1.9336, 5.11168, 2.590261], [7.697569, 6.835631, 3.507024], [7.699935, 4.262889, 4.171787], [1.907863, 6.125172, 14.364341], [3.832859, 7.844656, 13.157487], [7.685518, 5.295731, 12.46609], [1.913534, 7.007073, 11.603586], [1.914906, 4.451008, 10.683727], [7.681031, 6.1541, 9.867006], [1.915702, 7.861089, 9.035367], [1.916219, 5.29917, 8.104986], [3.839666, 6.99052, 7.263933], [7.682879, 4.478264, 6.570369], [1.920948, 6.125974, 5.421101]]}}, {"cell": "clean Σ9(221) tilt boundary", "k_mesh": [4, 4, 2], "energy_eV": -1147066.0286513057, "stress_GPa": [[1.8334, -0.0, -0.0], [-0.0, 0.2645, -0.0], [-0.0, -0.0, -0.5815]], "total_site_moment_bohr_magnetons": 0.0, "start_made_by": "relaxation in the learned potential PET-OMat", "start_angstrom": {"symbols": ["Ir", "Ir", "Ir", "Ir", "Ir", "Ir", "Ir", "Ir", "Ir", "Ir", "Ir", "Ir", "Ir", "Ir", "Ir", "Ir", "Ir", "Ir", "Ir", "Ir", "Ir", "Ir", "Ir", "Ir", "Ir", "Ir", "Ir", "Ir", "Ir", "Ir", "Ir", "Ir", "Ir", "Ir", "Ir", "Ir", "Ir", "Ir", "Ir", "Ir", "Ir", "Ir", "Ir", "Ir", "Ir", "Ir", "Ir", "Ir", "Ir", "Ir", "Ir", "Ir", "Ir", "Ir", "Ir", "Ir", "Ir", "Ir", "Ir", "Ir", "Ir", "Ir", "Ir", "Ir", "Ir", "Ir", "Ir", "Ir", "Ir", "Ir", "Ir", "Ir", "Ir", "Ir", "Ir", "Ir", "Ir", "Ir", "Ir", "Ir", "Ir", "Ir", "Ir", "Ir", "Ir", "Ir", "Ir", "Ir", "Ir", "Ir", "Ir", "Ir", "Ir", "Ir", "Ir", "Ir"], "cell": [[8.154992, 0.0, -0.0], [-0.0, 8.154992, -0.0], [0.0, 0.0, 21.099792]], "positions": [[0.678684, 7.547526, 16.382604], [2.037849, 1.568102, 17.001145], [0.678684, 3.905621, 17.550378], [2.037849, 6.122814, 18.220064], [0.678684, 0.233562, 18.90288], [2.037849, 2.520916, 19.515899], [0.678684, 4.768518, 20.141892], [2.037849, 7.015633, 20.797578], [0.678684, 1.164961, 0.329285], [2.037849, 3.412075, 0.98497], [0.678684, 5.659678, 1.610963], [2.037849, 7.947032, 2.223982], [0.678684, 2.05778, 2.906798], [2.037849, 4.274973, 3.576485], [0.678684, 6.612492, 4.125717], [2.037849, 0.633068, 4.744258], [2.037849, 3.47003, 15.294155], [0.678684, 5.645598, 14.675613], [2.037849, 7.983117, 14.126381], [0.678684, 2.045318, 13.456694], [2.037849, 4.311058, 12.773879], [0.678684, 6.598411, 12.160859], [2.037849, 0.691023, 11.534866], [0.678684, 2.938137, 10.879181], [2.037849, 5.242457, 10.247682], [0.678684, 7.489571, 9.591996], [2.037849, 1.582182, 8.966003], [0.678684, 3.869536, 8.352984], [2.037849, 6.135276, 7.670168], [0.678684, 0.197477, 7.000481], [2.037849, 2.534996, 6.451249], [0.678684, 4.710563, 5.832708], [3.397014, 7.547526, 16.382604], [4.75618, 1.568102, 17.001145], [3.397014, 3.905621, 17.550378], [4.75618, 6.122814, 18.220064], [3.397014, 0.233562, 18.90288], [4.75618, 2.520916, 19.515899], [3.397014, 4.768518, 20.141892], [4.75618, 7.015633, 20.797578], [3.397014, 1.164961, 0.329285], [4.75618, 3.412075, 0.98497], [3.397014, 5.659678, 1.610963], [4.75618, 7.947032, 2.223982], [3.397014, 2.05778, 2.906798], [4.75618, 4.274973, 3.576485], [3.397014, 6.612492, 4.125717], [4.75618, 0.633068, 4.744258], [4.75618, 3.47003, 15.294155], [3.397014, 5.645598, 14.675613], [4.75618, 7.983117, 14.126381], [3.397014, 2.045318, 13.456694], [4.75618, 4.311058, 12.773879], [3.397014, 6.598411, 12.160859], [4.75618, 0.691023, 11.534866], [3.397014, 2.938137, 10.879181], [4.75618, 5.242457, 10.247682], [3.397014, 7.489571, 9.591996], [4.75618, 1.582182, 8.966003], [3.397014, 3.869536, 8.352984], [4.75618, 6.135276, 7.670168], [3.397014, 0.197477, 7.000481], [4.75618, 2.534996, 6.451249], [3.397014, 4.710563, 5.832708], [6.115345, 7.547526, 16.382604], [7.47451, 1.568102, 17.001145], [6.115345, 3.905621, 17.550378], [7.47451, 6.122814, 18.220064], [6.115345, 0.233562, 18.90288], [7.47451, 2.520916, 19.515899], [6.115345, 4.768518, 20.141892], [7.47451, 7.015633, 20.797578], [6.115345, 1.164961, 0.329285], [7.47451, 3.412075, 0.98497], [6.115345, 5.659678, 1.610963], [7.47451, 7.947032, 2.223982], [6.115345, 2.05778, 2.906798], [7.47451, 4.274973, 3.576485], [6.115345, 6.612492, 4.125717], [7.47451, 0.633068, 4.744258], [7.47451, 3.47003, 15.294155], [6.115345, 5.645598, 14.675613], [7.47451, 7.983117, 14.126381], [6.115345, 2.045318, 13.456694], [7.47451, 4.311058, 12.773879], [6.115345, 6.598411, 12.160859], [7.47451, 0.691023, 11.534866], [6.115345, 2.938137, 10.879181], [7.47451, 5.242457, 10.247682], [6.115345, 7.489571, 9.591996], [7.47451, 1.582182, 8.966003], [6.115345, 3.869536, 8.352984], [7.47451, 6.135276, 7.670168], [6.115345, 0.197477, 7.000481], [7.47451, 2.534996, 6.451249], [6.115345, 4.710563, 5.832708]]}, "relaxed_by_dft_angstrom": {"symbols": ["Ir", "Ir", "Ir", "Ir", "Ir", "Ir", "Ir", "Ir", "Ir", "Ir", "Ir", "Ir", "Ir", "Ir", "Ir", "Ir", "Ir", "Ir", "Ir", "Ir", "Ir", "Ir", "Ir", "Ir", "Ir", "Ir", "Ir", "Ir", "Ir", "Ir", "Ir", "Ir", "Ir", "Ir", "Ir", "Ir", "Ir", "Ir", "Ir", "Ir", "Ir", "Ir", "Ir", "Ir", "Ir", "Ir", "Ir", "Ir", "Ir", "Ir", "Ir", "Ir", "Ir", "Ir", "Ir", "Ir", "Ir", "Ir", "Ir", "Ir", "Ir", "Ir", "Ir", "Ir", "Ir", "Ir", "Ir", "Ir", "Ir", "Ir", "Ir", "Ir", "Ir", "Ir", "Ir", "Ir", "Ir", "Ir", "Ir", "Ir", "Ir", "Ir", "Ir", "Ir", "Ir", "Ir", "Ir", "Ir", "Ir", "Ir", "Ir", "Ir", "Ir", "Ir", "Ir", "Ir"], "cell": [[8.154992, 0.0, 0.0], [0.0, 8.154992, 0.0], [0.0, 0.0, 21.099792]], "positions": [[0.678684, 7.545888, 16.38492], [2.037849, 1.570684, 17.001406], [0.678684, 3.912919, 17.555837], [2.037849, 6.133328, 18.237597], [0.678684, 0.245421, 18.905398], [2.037849, 2.519576, 19.513213], [0.678684, 4.77002, 20.144828], [2.037849, 7.016906, 20.796733], [0.678684, 1.163688, 0.330129], [2.037849, 3.410573, 0.982035], [0.678684, 5.661018, 1.613649], [2.037849, 7.935173, 2.221464], [0.678684, 2.047265, 2.889265], [2.037849, 4.267675, 3.571025], [0.678684, 6.609909, 4.125457], [2.037849, 0.634706, 4.741943], [2.037849, 3.468392, 15.291839], [0.678684, 5.64818, 14.675353], [2.037849, 7.990415, 14.120921], [0.678684, 2.055832, 13.439161], [2.037849, 4.322917, 12.77136], [0.678684, 6.597072, 12.163545], [2.037849, 0.692524, 11.531931], [0.678684, 2.93941, 10.880025], [2.037849, 5.241184, 10.246837], [0.678684, 7.488069, 9.594932], [2.037849, 1.583522, 8.963317], [0.678684, 3.857677, 8.355502], [2.037849, 6.124761, 7.687701], [0.678684, 0.190179, 7.005941], [2.037849, 2.532413, 6.45151], [0.678684, 4.712202, 5.835024], [3.397014, 7.545888, 16.38492], [4.75618, 1.570684, 17.001406], [3.397014, 3.912919, 17.555837], [4.75618, 6.133328, 18.237597], [3.397014, 0.245421, 18.905398], [4.75618, 2.519576, 19.513213], [3.397014, 4.77002, 20.144828], [4.75618, 7.016906, 20.796733], [3.397014, 1.163688, 0.330129], [4.75618, 3.410573, 0.982035], [3.397014, 5.661018, 1.613649], [4.75618, 7.935173, 2.221464], [3.397014, 2.047265, 2.889265], [4.75618, 4.267675, 3.571025], [3.397014, 6.609909, 4.125457], [4.75618, 0.634706, 4.741943], [4.75618, 3.468392, 15.291839], [3.397014, 5.64818, 14.675353], [4.75618, 7.990415, 14.120921], [3.397014, 2.055832, 13.439161], [4.75618, 4.322917, 12.77136], [3.397014, 6.597072, 12.163545], [4.75618, 0.692524, 11.531931], [3.397014, 2.93941, 10.880025], [4.75618, 5.241184, 10.246837], [3.397014, 7.488069, 9.594932], [4.75618, 1.583522, 8.963317], [3.397014, 3.857677, 8.355502], [4.75618, 6.124761, 7.687701], [3.397014, 0.190179, 7.005941], [4.75618, 2.532413, 6.45151], [3.397014, 4.712202, 5.835024], [6.115345, 7.545888, 16.38492], [7.47451, 1.570684, 17.001406], [6.115345, 3.912919, 17.555837], [7.47451, 6.133328, 18.237597], [6.115345, 0.245421, 18.905398], [7.47451, 2.519576, 19.513213], [6.115345, 4.77002, 20.144828], [7.47451, 7.016906, 20.796733], [6.115345, 1.163688, 0.330129], [7.47451, 3.410573, 0.982035], [6.115345, 5.661018, 1.613649], [7.47451, 7.935173, 2.221464], [6.115345, 2.047265, 2.889265], [7.47451, 4.267675, 3.571025], [6.115345, 6.609909, 4.125457], [7.47451, 0.634706, 4.741943], [7.47451, 3.468392, 15.291839], [6.115345, 5.64818, 14.675353], [7.47451, 7.990415, 14.120921], [6.115345, 2.055832, 13.439161], [7.47451, 4.322917, 12.77136], [6.115345, 6.597072, 12.163545], [7.47451, 0.692524, 11.531931], [6.115345, 2.93941, 10.880025], [7.47451, 5.241184, 10.246837], [6.115345, 7.488069, 9.594932], [7.47451, 1.583522, 8.963317], [6.115345, 3.857677, 8.355502], [7.47451, 6.124761, 7.687701], [6.115345, 0.190179, 7.005941], [7.47451, 2.532413, 6.45151], [6.115345, 4.712202, 5.835024]]}}, {"cell": "Σ9(221) tilt boundary with one Ti", "site": "in place of one Ir, 0.1 Å from site 6, with like sites only 2.70 Å apart, 12 neighbours at 2.61–2.78 Å and the next at 3.76", "energy_from_the_grain_eV": -0.313, "k_mesh": [4, 4, 2], "energy_eV": -1137624.9425524476, "stress_GPa": [[1.7682, -0.0, -0.0], [-0.0, 0.1065, -0.2276], [-0.0, -0.2276, -0.5722]], "total_site_moment_bohr_magnetons": 0.0, "start_made_by": "relaxation in the learned potential PET-OMat", "start_angstrom": {"symbols": ["Ir", "Ir", "Ir", "Ir", "Ir", "Ir", "Ir", "Ir", "Ir", "Ir", "Ti", "Ir", "Ir", "Ir", "Ir", "Ir", "Ir", "Ir", "Ir", "Ir", "Ir", "Ir", "Ir", "Ir", "Ir", "Ir", "Ir", "Ir", "Ir", "Ir", "Ir", "Ir", "Ir", "Ir", "Ir", "Ir", "Ir", "Ir", "Ir", "Ir", "Ir", "Ir", "Ir", "Ir", "Ir", "Ir", "Ir", "Ir", "Ir", "Ir", "Ir", "Ir", "Ir", "Ir", "Ir", "Ir", "Ir", "Ir", "Ir", "Ir", "Ir", "Ir", "Ir", "Ir", "Ir", "Ir", "Ir", "Ir", "Ir", "Ir", "Ir", "Ir", "Ir", "Ir", "Ir", "Ir", "Ir", "Ir", "Ir", "Ir", "Ir", "Ir", "Ir", "Ir", "Ir", "Ir", "Ir", "Ir", "Ir", "Ir", "Ir", "Ir", "Ir", "Ir", "Ir", "Ir"], "cell": [[8.154992, 0.0, 0.0], [0.0, 8.154992, 0.0], [0.0, 0.0, 21.099792]], "positions": [[0.679628, 7.547978, 16.389872], [2.037582, 1.57299, 16.999914], [0.679628, 3.923326, 17.54607], [2.037062, 6.136172, 18.243178], [0.679628, 0.24894, 18.911414], [2.038445, 2.512924, 19.522564], [0.679628, 4.767592, 20.155567], [2.028198, 7.006014, 20.799816], [0.679628, 1.154943, 0.337416], [2.028339, 3.411896, 0.985719], [0.679628, 5.649908, 1.695051], [2.036818, 7.929851, 2.218012], [0.679628, 2.048903, 2.88279], [2.033102, 4.250232, 3.575876], [0.679628, 6.617368, 4.133593], [2.038452, 0.646935, 4.740737], [2.038997, 3.472469, 15.295551], [0.679628, 5.652584, 14.680445], [2.038323, 7.996102, 14.124948], [0.679628, 2.061808, 13.442129], [2.039098, 4.329637, 12.774911], [0.679628, 6.604455, 12.167944], [2.038903, 0.700911, 11.536034], [0.679628, 2.948793, 10.883906], [2.038263, 5.249729, 10.249477], [0.679628, 7.498398, 9.599173], [2.039819, 1.594514, 8.968886], [0.679628, 3.867299, 8.355899], [2.035747, 6.137064, 7.690534], [0.679628, 0.211863, 7.01804], [2.041339, 2.544208, 6.454458], [0.679628, 4.717278, 5.833496], [3.400384, 7.548733, 16.382928], [4.757124, 1.577292, 17.025401], [3.394681, 3.914802, 17.565918], [4.757124, 6.133955, 18.247671], [3.406631, 0.25256, 18.891336], [4.757124, 2.527283, 19.529579], [3.393134, 4.775326, 20.163557], [4.757124, 7.018139, 20.815492], [3.407836, 1.133679, 0.330308], [4.757124, 3.418287, 0.986216], [3.348335, 5.657773, 1.622942], [4.757124, 7.92173, 2.229618], [3.410711, 2.062765, 2.894064], [4.757124, 4.255202, 3.578197], [3.390367, 6.609939, 4.12209], [4.757124, 0.631023, 4.745899], [4.757124, 3.469634, 15.300595], [3.398431, 5.652286, 14.678295], [4.757124, 7.99309, 14.119046], [3.398913, 2.061628, 13.444236], [4.757124, 4.329016, 12.776769], [3.397467, 6.604107, 12.166215], [4.757124, 0.699272, 11.532692], [3.398244, 2.947689, 10.88523], [4.757124, 5.24965, 10.251635], [3.398119, 7.497345, 9.597208], [4.757124, 1.594589, 8.965187], [3.39848, 3.86633, 8.360009], [4.757124, 6.136877, 7.693858], [3.39719, 0.202269, 7.00988], [4.757124, 2.543891, 6.448631], [3.402052, 4.732209, 5.844604], [6.113864, 7.548733, 16.382928], [7.476666, 1.57299, 16.999914], [6.119566, 3.914802, 17.565918], [7.477186, 6.136172, 18.243178], [6.107617, 0.25256, 18.891336], [7.475802, 2.512924, 19.522564], [6.121114, 4.775326, 20.163557], [7.48605, 7.006014, 20.799816], [6.106412, 1.133679, 0.330308], [7.485909, 3.411896, 0.985719], [6.165912, 5.657773, 1.622942], [7.477429, 7.929851, 2.218012], [6.103536, 2.062765, 2.894064], [7.481146, 4.250232, 3.575876], [6.123881, 6.609939, 4.12209], [7.475796, 0.646935, 4.740737], [7.475251, 3.472469, 15.295551], [6.115817, 5.652286, 14.678295], [7.475925, 7.996102, 14.124948], [6.115335, 2.061628, 13.444236], [7.47515, 4.329637, 12.774911], [6.116781, 6.604107, 12.166215], [7.475345, 0.700911, 11.536034], [6.116004, 2.947689, 10.88523], [7.475985, 5.249729, 10.249477], [6.116129, 7.497345, 9.597208], [7.474428, 1.594514, 8.968886], [6.115768, 3.86633, 8.360009], [7.4785, 6.137064, 7.690534], [6.117058, 0.202269, 7.00988], [7.472909, 2.544208, 6.454458], [6.112195, 4.732209, 5.844604]]}, "relaxed_by_dft_angstrom": {"symbols": ["Ir", "Ir", "Ir", "Ir", "Ir", "Ir", "Ir", "Ir", "Ir", "Ir", "Ti", "Ir", "Ir", "Ir", "Ir", "Ir", "Ir", "Ir", "Ir", "Ir", "Ir", "Ir", "Ir", "Ir", "Ir", "Ir", "Ir", "Ir", "Ir", "Ir", "Ir", "Ir", "Ir", "Ir", "Ir", "Ir", "Ir", "Ir", "Ir", "Ir", "Ir", "Ir", "Ir", "Ir", "Ir", "Ir", "Ir", "Ir", "Ir", "Ir", "Ir", "Ir", "Ir", "Ir", "Ir", "Ir", "Ir", "Ir", "Ir", "Ir", "Ir", "Ir", "Ir", "Ir", "Ir", "Ir", "Ir", "Ir", "Ir", "Ir", "Ir", "Ir", "Ir", "Ir", "Ir", "Ir", "Ir", "Ir", "Ir", "Ir", "Ir", "Ir", "Ir", "Ir", "Ir", "Ir", "Ir", "Ir", "Ir", "Ir", "Ir", "Ir", "Ir", "Ir", "Ir", "Ir"], "cell": [[8.154992, 0.0, 0.0], [0.0, 8.154992, 0.0], [0.0, 0.0, 21.099792]], "positions": [[0.679628, 7.542832, 16.394338], [2.039711, 1.569377, 16.996702], [0.679628, 3.920882, 17.547595], [2.03567, 6.132577, 18.23932], [0.679628, 0.251051, 18.911451], [2.037664, 2.511778, 19.520578], [0.679628, 4.765703, 20.164383], [2.022135, 7.006329, 20.801844], [0.679628, 1.155905, 0.337954], [2.02747, 3.406836, 0.987547], [0.679628, 5.644164, 1.705499], [2.034269, 7.933751, 2.217122], [0.679628, 2.049599, 2.885479], [2.03033, 4.248482, 3.580027], [0.679628, 6.606856, 4.133744], [2.037371, 0.64555, 4.74255], [2.040556, 3.475108, 15.295346], [0.679628, 5.654644, 14.676972], [2.037251, 7.999362, 14.128666], [0.679628, 2.064536, 13.446549], [2.038412, 4.330829, 12.773205], [0.679628, 6.606657, 12.166772], [2.038595, 0.702372, 11.537325], [0.679628, 2.949702, 10.883401], [2.03879, 5.253043, 10.248769], [0.679628, 7.502313, 9.598873], [2.039654, 1.595521, 8.971549], [0.679628, 3.868315, 8.357549], [2.035994, 6.140558, 7.686985], [0.679628, 0.211431, 7.012285], [2.040175, 2.545284, 6.455753], [0.679628, 4.71482, 5.83837], [3.401529, 7.542227, 16.38474], [4.757124, 1.576041, 17.022748], [3.393804, 3.912213, 17.566902], [4.757124, 6.12848, 18.249501], [3.408491, 0.249599, 18.891787], [4.757124, 2.527991, 19.524773], [3.392174, 4.772739, 20.167336], [4.757124, 7.014179, 20.811657], [3.409831, 1.133692, 0.330595], [4.757124, 3.418503, 0.987437], [3.347989, 5.655533, 1.6215], [4.757124, 7.917733, 2.225662], [3.413854, 2.058176, 2.890527], [4.757124, 4.254548, 3.58256], [3.388999, 6.612039, 4.119172], [4.757124, 0.630414, 4.744528], [4.757124, 3.470878, 15.298161], [3.398369, 5.654158, 14.675998], [4.757124, 7.999049, 14.123009], [3.399115, 2.062971, 13.444183], [4.757124, 4.329713, 12.776201], [3.39731, 6.60694, 12.16637], [4.757124, 0.701164, 11.534282], [3.398536, 2.949455, 10.883023], [4.757124, 5.252199, 10.251469], [3.398498, 7.500008, 9.598209], [4.757124, 1.59716, 8.963793], [3.398719, 3.871768, 8.356757], [4.757124, 6.142542, 7.693432], [3.39764, 0.202493, 7.008549], [4.757124, 2.543827, 6.446883], [3.402731, 4.733589, 5.841492], [6.112719, 7.542227, 16.38474], [7.474537, 1.569377, 16.996702], [6.120444, 3.912213, 17.566902], [7.478578, 6.132577, 18.23932], [6.105756, 0.249599, 18.891787], [7.476584, 2.511778, 19.520578], [6.122074, 4.772739, 20.167336], [7.492113, 7.006329, 20.801844], [6.104417, 1.133692, 0.330595], [7.486778, 3.406836, 0.987547], [6.166259, 5.655533, 1.6215], [7.479979, 7.933751, 2.217122], [6.100394, 2.058176, 2.890527], [7.483918, 4.248482, 3.580027], [6.125249, 6.612039, 4.119172], [7.476877, 0.64555, 4.74255], [7.473691, 3.475108, 15.295346], [6.115879, 5.654158, 14.675998], [7.476997, 7.999362, 14.128666], [6.115133, 2.062971, 13.444183], [7.475836, 4.330829, 12.773205], [6.116938, 6.60694, 12.16637], [7.475652, 0.702372, 11.537325], [6.115712, 2.949455, 10.883023], [7.475458, 5.253043, 10.248769], [6.11575, 7.500008, 9.598209], [7.474593, 1.595521, 8.971549], [6.115529, 3.871768, 8.356757], [7.478254, 6.140558, 7.686985], [6.116608, 0.202493, 7.008549], [7.474073, 2.545284, 6.455753], [6.111517, 4.733589, 5.841492]]}}, {"cell": "Σ9(221) tilt boundary with one Ti", "site": "in place of one Ir, 0.2 Å from site 2, with like sites only 2.72 Å apart, 11 neighbours at 2.53–3.10 Å and the next at 3.65", "energy_from_the_grain_eV": -0.012, "k_mesh": [4, 4, 2], "energy_eV": -1137624.6415315948, "stress_GPa": [[1.7314, -0.0, -0.0], [-0.0, -0.0582, -0.0527], [-0.0, -0.0527, -0.5247]], "total_site_moment_bohr_magnetons": 0.0, "start_made_by": "relaxation in the learned potential PET-OMat", "start_angstrom": {"symbols": ["Ir", "Ir", "Ir", "Ir", "Ir", "Ir", "Ir", "Ir", "Ir", "Ir", "Ir", "Ir", "Ir", "Ir", "Ir", "Ir", "Ir", "Ir", "Ir", "Ir", "Ir", "Ir", "Ir", "Ir", "Ir", "Ir", "Ir", "Ir", "Ir", "Ir", "Ir", "Ir", "Ir", "Ir", "Ir", "Ir", "Ir", "Ir", "Ir", "Ir", "Ir", "Ir", "Ir", "Ir", "Ir", "Ir", "Ir", "Ir", "Ir", "Ir", "Ir", "Ir", "Ir", "Ir", "Ir", "Ir", "Ir", "Ir", "Ir", "Ir", "Ir", "Ir", "Ir", "Ir", "Ir", "Ir", "Ir", "Ir", "Ir", "Ir", "Ir", "Ir", "Ir", "Ir", "Ir", "Ir", "Ir", "Ir", "Ir", "Ir", "Ir", "Ti", "Ir", "Ir", "Ir", "Ir", "Ir", "Ir", "Ir", "Ir", "Ir", "Ir", "Ir", "Ir", "Ir", "Ir"], "cell": [[8.154992, 0.0, 0.0], [0.0, 8.154992, 0.0], [0.0, 0.0, 21.099792]], "positions": [[0.665101, 7.561274, 16.379923], [2.038793, 1.569536, 17.005393], [0.67769, 3.927894, 17.542019], [2.038793, 6.144002, 18.234689], [0.682731, 0.251538, 18.91128], [2.038793, 2.534035, 19.509764], [0.677078, 4.783979, 20.141699], [2.038793, 7.024134, 20.800556], [0.680742, 1.174855, 0.333687], [2.038793, 3.423428, 0.97983], [0.679296, 5.670869, 1.617012], [2.038793, 7.946019, 2.222439], [0.680585, 2.058675, 2.892686], [2.038793, 4.277293, 3.570591], [0.680085, 6.618153, 4.129591], [2.038793, 0.64355, 4.744547], [2.038793, 3.459213, 15.283551], [0.665213, 5.641097, 14.67127], [2.038793, 7.978481, 14.127868], [0.6876, 2.061283, 13.420917], [2.038793, 4.302142, 12.77663], [0.675317, 6.586514, 12.18038], [2.038793, 0.675519, 11.530929], [0.685445, 2.929288, 10.866462], [2.038793, 5.236971, 10.255278], [0.676455, 7.482746, 9.599569], [2.038793, 1.58926, 8.978449], [0.677989, 3.861732, 8.354932], [2.038793, 6.125014, 7.692466], [0.682996, 0.191305, 7.011834], [2.038793, 2.532349, 6.460671], [0.680751, 4.712404, 5.835179], [3.412486, 7.561274, 16.379923], [4.752165, 1.597464, 17.052877], [3.399896, 3.927894, 17.542019], [4.762295, 6.146515, 18.222657], [3.394855, 0.251538, 18.91128], [4.755702, 2.535606, 19.527181], [3.400509, 4.783979, 20.141699], [4.756522, 7.024613, 20.796723], [3.396844, 1.174855, 0.333687], [4.756565, 3.423926, 0.986929], [3.398291, 5.670869, 1.617012], [4.756959, 7.9444, 2.22477], [3.397001, 2.058675, 2.892686], [4.757377, 4.276315, 3.576181], [3.397502, 6.618153, 4.129591], [4.7582, 0.642365, 4.746727], [4.744958, 3.432653, 15.281226], [3.412373, 5.641097, 14.67127], [4.755241, 7.975813, 14.117712], [3.389986, 2.061283, 13.420917], [4.780794, 4.341476, 12.791075], [3.40227, 6.586514, 12.18038], [4.761407, 0.684268, 11.539786], [3.392142, 2.929288, 10.866462], [4.762148, 5.244235, 10.258373], [3.401132, 7.482746, 9.599569], [4.759356, 1.584753, 8.965499], [3.399598, 3.861732, 8.354932], [4.755166, 6.121354, 7.691414], [3.39459, 0.191305, 7.011834], [4.75849, 2.536555, 6.455155], [3.396836, 4.712404, 5.835179], [6.116289, 7.617549, 16.376392], [7.480413, 1.597464, 17.052877], [6.116289, 3.937156, 17.518892], [7.470283, 6.146515, 18.222657], [6.116289, 0.257711, 18.925824], [7.476877, 2.535606, 19.527181], [6.116289, 4.78065, 20.139802], [7.476056, 7.024613, 20.796723], [6.116289, 1.176766, 0.33926], [7.476013, 3.423926, 0.986929], [6.116289, 5.67095, 1.614551], [7.475619, 7.9444, 2.22477], [6.116289, 2.057342, 2.89286], [7.475202, 4.276315, 3.576181], [6.116289, 6.616253, 4.12778], [7.474378, 0.642365, 4.746727], [7.487621, 3.432653, 15.281226], [6.116289, 5.582263, 14.849228], [7.477337, 7.975813, 14.117712], [6.116289, 2.057959, 13.441627], [7.451784, 4.341476, 12.791075], [6.116289, 6.580649, 12.220188], [7.471171, 0.684268, 11.539786], [6.116289, 2.938432, 10.896322], [7.47043, 5.244235, 10.258373], [6.116289, 7.496147, 9.574971], [7.473222, 1.584753, 8.965499], [6.116289, 3.85882, 8.366444], [7.477413, 6.121354, 7.691414], [6.116289, 0.187599, 7.016157], [7.474088, 2.536555, 6.455155], [6.116289, 4.71351, 5.838767]]}, "relaxed_by_dft_angstrom": {"symbols": ["Ir", "Ir", "Ir", "Ir", "Ir", "Ir", "Ir", "Ir", "Ir", "Ir", "Ir", "Ir", "Ir", "Ir", "Ir", "Ir", "Ir", "Ir", "Ir", "Ir", "Ir", "Ir", "Ir", "Ir", "Ir", "Ir", "Ir", "Ir", "Ir", "Ir", "Ir", "Ir", "Ir", "Ir", "Ir", "Ir", "Ir", "Ir", "Ir", "Ir", "Ir", "Ir", "Ir", "Ir", "Ir", "Ir", "Ir", "Ir", "Ir", "Ir", "Ir", "Ir", "Ir", "Ir", "Ir", "Ir", "Ir", "Ir", "Ir", "Ir", "Ir", "Ir", "Ir", "Ir", "Ir", "Ir", "Ir", "Ir", "Ir", "Ir", "Ir", "Ir", "Ir", "Ir", "Ir", "Ir", "Ir", "Ir", "Ir", "Ir", "Ir", "Ti", "Ir", "Ir", "Ir", "Ir", "Ir", "Ir", "Ir", "Ir", "Ir", "Ir", "Ir", "Ir", "Ir", "Ir"], "cell": [[8.154992, 0.0, 0.0], [0.0, 8.154992, 0.0], [0.0, 0.0, 21.099792]], "positions": [[0.662464, 7.560482, 16.38188], [2.038793, 1.567434, 16.997791], [0.684428, 3.923605, 17.54975], [2.038793, 6.14251, 18.235804], [0.682333, 0.254325, 18.91051], [2.038793, 2.534076, 19.508198], [0.677162, 4.782184, 20.14565], [2.038793, 7.022945, 20.798523], [0.681841, 1.17452, 0.333435], [2.038793, 3.421218, 0.981739], [0.680299, 5.670482, 1.617789], [2.038793, 7.947633, 2.221536], [0.679567, 2.060358, 2.894256], [2.038793, 4.279658, 3.570976], [0.680142, 6.619382, 4.130145], [2.038793, 0.645027, 4.742706], [2.038793, 3.464476, 15.281367], [0.674005, 5.64997, 14.660615], [2.038793, 7.980727, 14.131488], [0.689989, 2.060932, 13.417992], [2.038793, 4.302544, 12.769309], [0.673081, 6.587354, 12.175738], [2.038793, 0.673181, 11.531868], [0.686967, 2.929465, 10.866265], [2.038793, 5.236583, 10.250344], [0.674785, 7.483689, 9.599146], [2.038793, 1.5848, 8.972285], [0.677602, 3.863801, 8.354797], [2.038793, 6.126151, 7.691027], [0.684807, 0.191242, 7.007335], [2.038793, 2.534843, 6.458702], [0.680166, 4.714335, 5.83413], [3.415122, 7.560482, 16.38188], [4.757332, 1.596383, 17.047214], [3.393159, 3.923605, 17.54975], [4.762902, 6.143728, 18.220589], [3.395253, 0.254325, 18.91051], [4.757522, 2.534783, 19.528336], [3.400424, 4.782184, 20.14565], [4.756978, 7.025903, 20.795135], [3.395746, 1.17452, 0.333435], [4.7571, 3.423958, 0.987627], [3.397287, 5.670482, 1.617789], [4.75628, 7.946029, 2.226219], [3.39802, 2.060358, 2.894256], [4.758509, 4.279526, 3.573383], [3.397444, 6.619382, 4.130145], [4.757025, 0.642719, 4.747741], [4.738643, 3.426796, 15.284501], [3.403582, 5.64997, 14.660615], [4.753071, 7.980549, 14.121874], [3.387597, 2.060932, 13.417992], [4.780689, 4.335714, 12.792053], [3.404505, 6.587354, 12.175738], [4.759085, 0.687967, 11.538396], [3.390619, 2.929465, 10.866265], [4.764524, 5.243125, 10.25866], [3.402802, 7.483689, 9.599146], [4.760378, 1.584427, 8.963098], [3.399984, 3.863801, 8.354797], [4.755212, 6.124407, 7.687591], [3.392779, 0.191242, 7.007335], [4.75956, 2.538352, 6.457205], [3.39742, 4.714335, 5.83413], [6.116289, 7.599537, 16.380605], [7.475246, 1.596383, 17.047214], [6.116289, 3.934527, 17.517942], [7.469676, 6.143728, 18.220589], [6.116289, 0.255827, 18.928772], [7.475056, 2.534783, 19.528336], [6.116289, 4.778419, 20.139044], [7.4756, 7.025903, 20.795135], [6.116289, 1.176346, 0.34134], [7.475478, 3.423958, 0.987627], [6.116289, 5.670777, 1.61303], [7.476299, 7.946029, 2.226219], [6.116289, 2.057341, 2.89734], [7.47407, 4.279526, 3.573383], [6.116289, 6.615645, 4.125879], [7.475553, 0.642719, 4.747741], [7.493935, 3.426796, 15.284501], [6.116289, 5.561817, 14.879539], [7.479507, 7.980549, 14.121874], [6.116289, 2.05426, 13.448812], [7.451889, 4.335714, 12.792053], [6.116289, 6.592313, 12.223836], [7.473493, 0.687967, 11.538396], [6.116289, 2.939318, 10.896945], [7.468054, 5.243125, 10.25866], [6.116289, 7.501186, 9.579922], [7.4722, 1.584427, 8.963098], [6.116289, 3.861315, 8.367552], [7.477366, 6.124407, 7.687591], [6.116289, 0.185704, 7.016777], [7.473019, 2.538352, 6.457205], [6.116289, 4.713413, 5.839054]]}}, {"cell": "Σ9(221) tilt boundary with one Ti", "site": "in place of one Ir, 0.1 Å from site 4, with like sites only 2.72 Å apart, 11 neighbours at 2.68–2.78 Å and the next at 3.73", "energy_from_the_grain_eV": 0.146, "k_mesh": [4, 4, 2], "energy_eV": -1137624.483644048, "stress_GPa": [[1.4861, -0.0, -0.0], [-0.0, -0.2599, 0.076], [-0.0, 0.076, -0.4036]], "total_site_moment_bohr_magnetons": 0.0, "start_made_by": "relaxation in the learned potential PET-OMat", "start_angstrom": {"symbols": ["Ir", "Ir", "Ir", "Ir", "Ir", "Ir", "Ir", "Ir", "Ir", "Ir", "Ir", "Ir", "Ir", "Ir", "Ir", "Ir", "Ir", "Ir", "Ir", "Ir", "Ir", "Ir", "Ir", "Ir", "Ir", "Ir", "Ir", "Ir", "Ti", "Ir", "Ir", "Ir", "Ir", "Ir", "Ir", "Ir", "Ir", "Ir", "Ir", "Ir", "Ir", "Ir", "Ir", "Ir", "Ir", "Ir", "Ir", "Ir", "Ir", "Ir", "Ir", "Ir", "Ir", "Ir", "Ir", "Ir", "Ir", "Ir", "Ir", "Ir", "Ir", "Ir", "Ir", "Ir", "Ir", "Ir", "Ir", "Ir", "Ir", "Ir", "Ir", "Ir", "Ir", "Ir", "Ir", "Ir", "Ir", "Ir", "Ir", "Ir", "Ir", "Ir", "Ir", "Ir", "Ir", "Ir", "Ir", "Ir", "Ir", "Ir", "Ir", "Ir", "Ir", "Ir", "Ir", "Ir"], "cell": [[8.154992, 0.0, 0.0], [0.0, 8.154992, 0.0], [0.0, 0.0, 21.099792]], "positions": [[0.681207, 7.560385, 16.38849], [2.038793, 1.585289, 17.011582], [0.679666, 3.928225, 17.55932], [2.038793, 6.151034, 18.244704], [0.679725, 0.263398, 18.910994], [2.038793, 2.537036, 19.521772], [0.680105, 4.789615, 20.15101], [2.038793, 7.038856, 20.803145], [0.680027, 1.180957, 0.340654], [2.038793, 3.432751, 0.987351], [0.68154, 5.690301, 1.62186], [2.038793, 7.951648, 2.23849], [0.679196, 2.070863, 2.894677], [2.038793, 4.29602, 3.559813], [0.683624, 6.629954, 4.170973], [2.038793, 0.663213, 4.748196], [2.038793, 3.467451, 15.29359], [0.676965, 5.648111, 14.686336], [2.038793, 7.977314, 14.116504], [0.681018, 2.046153, 13.447532], [2.038793, 4.30804, 12.799433], [0.683498, 6.587149, 12.160582], [2.038793, 0.68344, 11.530188], [0.682247, 2.929077, 10.881034], [2.038793, 5.235586, 10.231621], [0.693917, 7.462921, 9.584962], [2.038793, 1.561601, 8.966863], [0.691751, 3.857068, 8.359181], [2.038793, 6.115049, 7.612405], [0.679308, 0.198981, 7.02178], [2.038793, 2.518198, 6.484387], [0.681416, 4.642725, 5.817621], [3.396379, 7.560385, 16.38849], [4.757768, 1.582225, 17.010271], [3.39792, 3.928225, 17.55932], [4.756641, 6.150621, 18.244535], [3.397861, 0.263398, 18.910994], [4.757109, 2.536958, 19.521405], [3.397481, 4.789615, 20.15101], [4.757443, 7.038222, 20.803625], [3.397559, 1.180957, 0.340654], [4.757736, 3.431878, 0.986259], [3.396046, 5.690301, 1.62186], [4.756185, 7.950802, 2.236759], [3.39839, 2.070863, 2.894677], [4.763787, 4.311109, 3.544104], [3.393962, 6.629954, 4.170973], [4.758013, 0.664196, 4.746554], [4.760799, 3.464249, 15.291821], [3.400621, 5.648111, 14.686336], [4.75682, 7.978861, 14.12532], [3.396568, 2.046153, 13.447532], [4.754478, 4.320329, 12.772653], [3.394088, 6.587149, 12.160582], [4.763631, 0.689333, 11.549528], [3.39534, 2.929077, 10.881034], [4.751632, 5.238533, 10.238002], [3.383669, 7.462921, 9.584962], [4.769077, 1.550816, 8.974559], [3.385835, 3.857068, 8.359181], [4.715367, 6.100395, 7.697152], [3.398278, 0.198981, 7.02178], [4.777985, 2.526337, 6.479535], [3.39617, 4.642725, 5.817621], [6.116289, 7.557672, 16.388634], [7.474811, 1.582225, 17.010271], [6.116289, 3.928932, 17.558002], [7.475937, 6.150621, 18.244535], [6.116289, 0.26211, 18.911992], [7.475469, 2.536958, 19.521405], [6.116289, 4.789645, 20.149121], [7.475135, 7.038222, 20.803625], [6.116289, 1.180398, 0.340634], [7.474842, 3.431878, 0.986259], [6.116289, 5.690809, 1.619718], [7.476393, 7.950802, 2.236759], [6.116289, 2.07167, 2.894472], [7.468791, 4.311109, 3.544104], [6.116289, 6.629582, 4.167106], [7.474566, 0.664196, 4.746554], [7.471779, 3.464249, 15.291821], [6.116289, 5.645956, 14.682111], [7.475758, 7.978861, 14.12532], [6.116289, 2.044949, 13.431667], [7.4781, 4.320329, 12.772653], [6.116289, 6.587092, 12.162664], [7.468948, 0.689333, 11.549528], [6.116289, 2.936935, 10.883642], [7.480946, 5.238533, 10.238002], [6.116289, 7.47814, 9.581843], [7.463501, 1.550816, 8.974559], [6.116289, 3.855592, 8.369915], [7.517211, 6.100395, 7.697152], [6.116289, 0.139432, 6.991307], [7.454593, 2.526337, 6.479535], [6.116289, 4.679617, 5.837106]]}, "relaxed_by_dft_angstrom": {"symbols": ["Ir", "Ir", "Ir", "Ir", "Ir", "Ir", "Ir", "Ir", "Ir", "Ir", "Ir", "Ir", "Ir", "Ir", "Ir", "Ir", "Ir", "Ir", "Ir", "Ir", "Ir", "Ir", "Ir", "Ir", "Ir", "Ir", "Ir", "Ir", "Ti", "Ir", "Ir", "Ir", "Ir", "Ir", "Ir", "Ir", "Ir", "Ir", "Ir", "Ir", "Ir", "Ir", "Ir", "Ir", "Ir", "Ir", "Ir", "Ir", "Ir", "Ir", "Ir", "Ir", "Ir", "Ir", "Ir", "Ir", "Ir", "Ir", "Ir", "Ir", "Ir", "Ir", "Ir", "Ir", "Ir", "Ir", "Ir", "Ir", "Ir", "Ir", "Ir", "Ir", "Ir", "Ir", "Ir", "Ir", "Ir", "Ir", "Ir", "Ir", "Ir", "Ir", "Ir", "Ir", "Ir", "Ir", "Ir", "Ir", "Ir", "Ir", "Ir", "Ir", "Ir", "Ir", "Ir", "Ir"], "cell": [[8.154992, 0.0, 0.0], [0.0, 8.154992, 0.0], [0.0, 0.0, 21.099792]], "positions": [[0.681127, 7.562622, 16.388882], [2.038793, 1.585904, 17.01603], [0.678242, 3.932218, 17.555254], [2.038793, 6.147939, 18.244631], [0.680412, 0.260462, 18.912429], [2.038793, 2.536623, 19.521642], [0.680124, 4.786223, 20.153514], [2.038793, 7.034522, 20.804027], [0.680478, 1.178028, 0.338035], [2.038793, 3.425028, 0.989234], [0.681556, 5.681803, 1.622301], [2.038793, 7.952954, 2.236954], [0.679356, 2.063149, 2.901002], [2.038793, 4.282849, 3.563254], [0.683812, 6.62322, 4.156895], [2.038793, 0.64809, 4.751027], [2.038793, 3.458489, 15.293083], [0.678004, 5.645043, 14.689945], [2.038793, 7.969358, 14.113036], [0.681909, 2.045622, 13.449175], [2.038793, 4.309061, 12.806525], [0.685414, 6.590101, 12.158471], [2.038793, 0.686271, 11.534485], [0.683746, 2.935223, 10.878748], [2.038793, 5.238986, 10.227707], [0.693875, 7.466531, 9.580348], [2.038793, 1.564024, 8.971414], [0.69401, 3.860586, 8.353978], [2.038793, 6.130067, 7.598761], [0.683841, 0.211996, 7.026376], [2.038793, 2.520196, 6.476943], [0.690677, 4.654101, 5.817163], [3.396459, 7.562622, 16.388882], [4.757348, 1.581617, 17.012987], [3.399344, 3.932218, 17.555254], [4.75484, 6.147666, 18.243712], [3.397174, 0.260462, 18.912429], [4.757623, 2.536561, 19.52162], [3.397462, 4.786223, 20.153514], [4.757553, 7.033566, 20.804854], [3.397108, 1.178028, 0.338035], [4.756674, 3.425204, 0.989274], [3.39603, 5.681803, 1.622301], [4.757478, 7.953073, 2.235092], [3.39823, 2.063149, 2.901002], [4.764544, 4.301272, 3.548409], [3.393774, 6.62322, 4.156895], [4.76043, 0.647999, 4.755969], [4.763874, 3.45934, 15.291613], [3.399582, 5.645043, 14.689945], [4.755425, 7.977427, 14.125561], [3.395677, 2.045622, 13.449175], [4.752584, 4.32382, 12.774004], [3.392172, 6.590101, 12.158471], [4.765048, 0.691577, 11.549762], [3.39384, 2.935223, 10.878748], [4.752307, 5.241514, 10.235651], [3.383711, 7.466531, 9.580348], [4.770925, 1.561694, 8.980723], [3.383576, 3.860586, 8.353978], [4.725223, 6.110397, 7.692529], [3.393745, 0.211996, 7.026376], [4.779118, 2.533589, 6.473993], [3.386909, 4.654101, 5.817163], [6.116289, 7.556753, 16.390983], [7.47523, 1.581617, 17.012987], [6.116289, 3.929865, 17.557203], [7.477739, 6.147666, 18.243712], [6.116289, 0.257976, 18.914372], [7.474955, 2.536561, 19.52162], [6.116289, 4.787161, 20.151441], [7.475025, 7.033566, 20.804854], [6.116289, 1.180494, 0.336579], [7.475904, 3.425204, 0.989274], [6.116289, 5.682493, 1.616298], [7.4751, 7.953073, 2.235092], [6.116289, 2.065185, 2.901395], [7.468034, 4.301272, 3.548409], [6.116289, 6.619706, 4.145036], [7.472148, 0.647999, 4.755969], [7.468704, 3.45934, 15.291613], [6.116289, 5.645106, 14.681727], [7.477153, 7.977427, 14.125561], [6.116289, 2.045483, 13.43615], [7.479994, 4.32382, 12.774004], [6.116289, 6.590842, 12.164018], [7.46753, 0.691577, 11.549762], [6.116289, 2.946932, 10.886672], [7.480272, 5.241514, 10.235651], [6.116289, 7.483302, 9.5793], [7.461653, 1.561694, 8.980723], [6.116289, 3.862399, 8.364658], [7.507355, 6.110397, 7.692529], [6.116289, 0.160553, 7.008027], [7.45346, 2.533589, 6.473993], [6.116289, 4.691454, 5.839001]]}}, {"cell": "clean Σ5(100) twist boundary", "k_mesh": [4, 4, 2], "energy_eV": -1194859.4701847893, "stress_GPa": [[1.1588, 0.0, -0.0], [0.0, 1.1588, -0.0], [-0.0, -0.0, -0.0754]], "total_site_moment_bohr_magnetons": 0.0, "start_made_by": "relaxation in the learned potential PET-OMat", "start_angstrom": {"symbols": ["Ir", "Ir", "Ir", "Ir", "Ir", "Ir", "Ir", "Ir", "Ir", "Ir", "Ir", "Ir", "Ir", "Ir", "Ir", "Ir", "Ir", "Ir", "Ir", "Ir", "Ir", "Ir", "Ir", "Ir", "Ir", "Ir", "Ir", "Ir", "Ir", "Ir", "Ir", "Ir", "Ir", "Ir", "Ir", "Ir", "Ir", "Ir", "Ir", "Ir", "Ir", "Ir", "Ir", "Ir", "Ir", "Ir", "Ir", "Ir", "Ir", "Ir", "Ir", "Ir", "Ir", "Ir", "Ir", "Ir", "Ir", "Ir", "Ir", "Ir", "Ir", "Ir", "Ir", "Ir", "Ir", "Ir", "Ir", "Ir", "Ir", "Ir", "Ir", "Ir", "Ir", "Ir", "Ir", "Ir", "Ir", "Ir", "Ir", "Ir", "Ir", "Ir", "Ir", "Ir", "Ir", "Ir", "Ir", "Ir", "Ir", "Ir", "Ir", "Ir", "Ir", "Ir", "Ir", "Ir", "Ir", "Ir", "Ir", "Ir"], "cell": [[8.154992, -2.718331, 0.0], [2.718331, 8.154992, 0.0], [0.0, 0.0, 19.742347]], "positions": [[7.869283, 2.595822, 15.988412], [2.447901, 2.577723, 15.988412], [2.449311, 5.312743, 15.67118], [10.605713, 5.329432, 15.988412], [7.902661, -0.125328, 15.988412], [9.24627, 3.935602, 17.812352], [3.807344, 3.971553, 17.812352], [6.508831, 1.234114, 17.812352], [1.090146, 1.235247, 17.849702], [9.263113, 1.236379, 17.812352], [10.581943, 5.308382, 0.010557], [7.881611, -0.101558, 0.010557], [7.890333, 2.572052, 0.010557], [2.471671, 2.598773, 0.010557], [2.449311, 5.312743, 0.010557], [1.090146, 1.235247, 1.913758], [9.263113, 1.236379, 1.951109], [9.24627, 3.935602, 1.951109], [3.807344, 3.971553, 1.951109], [6.508831, 1.234114, 1.951109], [2.447901, 2.577723, 3.775049], [2.449311, 5.312743, 4.09228], [5.169051, 2.611102, 3.775049], [7.902661, -0.125328, 3.775049], [7.869283, 2.595822, 3.775049], [8.715669, 2.313693, 13.646222], [2.73003, 3.424109, 13.646222], [10.323584, 4.483046, 13.646222], [7.056275, 0.1568, 13.646222], [1.090146, 1.235247, 13.963454], [2.449311, 5.312743, 11.784931], [4.635667, 3.695446, 11.822282], [6.784939, 2.062438, 11.822282], [8.987006, 0.408056, 11.822282], [8.417947, 4.211709, 11.822282], [7.087378, 0.163186, 9.88173], [1.090146, 1.235247, 9.88173], [8.684567, 2.307308, 9.88173], [2.736415, 3.393007, 9.88173], [10.317198, 4.514148, 9.88173], [8.987006, 0.408056, 7.941179], [2.981285, 1.493379, 7.941179], [2.449311, 5.312743, 7.978529], [4.635667, 3.695446, 7.941179], [6.784939, 2.062438, 7.941179], [2.73003, 3.424109, 6.117239], [10.323584, 4.483046, 6.117239], [7.056275, 0.1568, 6.117239], [1.090146, 1.235247, 5.800007], [8.715669, 2.313693, 6.117239], [2.432621, -0.122508, 15.988412], [7.884562, 5.296053, 15.988412], [5.167641, -0.123918, 15.67118], [5.169051, 2.611102, 15.988412], [5.184331, 5.311333, 15.988412], [3.809609, 1.217271, 17.812352], [6.525674, -1.465108, 17.812352], [3.7905, 6.670776, 17.812352], [6.526807, 3.953578, 17.849702], [6.544783, 6.673041, 17.812352], [5.145281, 2.590051, 0.010557], [5.163281, 5.335103, 0.010557], [2.453672, -0.146278, 0.010557], [7.908332, 5.317104, 0.010557], [5.167641, -0.123918, 0.010557], [6.526807, 3.953578, 1.913758], [6.544783, 6.673041, 1.951109], [3.809609, 1.217271, 1.951109], [6.525674, -1.465108, 1.951109], [3.7905, 6.670776, 1.951109], [7.884562, 5.296053, 3.775049], [5.167641, -0.123918, 4.09228], [10.605713, 5.329432, 3.775049], [5.184331, 5.311333, 3.775049], [2.432621, -0.122508, 3.775049], [3.279008, -0.404637, 13.646222], [8.166691, 6.14244, 13.646222], [4.886923, 1.764716, 13.646222], [4.337945, 5.593462, 13.646222], [6.526807, 3.953578, 13.963454], [5.167641, -0.123918, 11.784931], [7.353997, -1.741215, 11.822282], [4.066608, 7.499099, 11.822282], [6.268675, 5.844717, 11.822282], [2.981285, 1.493379, 11.822282], [4.369047, 5.599847, 9.88173], [6.526807, 3.953578, 9.88173], [3.247905, -0.411023, 9.88173], [8.173077, 6.111337, 9.88173], [4.880537, 1.795818, 9.88173], [6.268675, 5.844717, 7.941179], [8.417947, 4.211709, 7.941179], [5.167641, -0.123918, 7.978529], [7.353997, -1.741215, 7.941179], [4.066608, 7.499099, 7.941179], [8.166691, 6.14244, 6.117239], [4.886923, 1.764716, 6.117239], [4.337945, 5.593462, 6.117239], [6.526807, 3.953578, 5.800007], [3.279008, -0.404637, 6.117239]]}, "relaxed_by_dft_angstrom": {"symbols": ["Ir", "Ir", "Ir", "Ir", "Ir", "Ir", "Ir", "Ir", "Ir", "Ir", "Ir", "Ir", "Ir", "Ir", "Ir", "Ir", "Ir", "Ir", "Ir", "Ir", "Ir", "Ir", "Ir", "Ir", "Ir", "Ir", "Ir", "Ir", "Ir", "Ir", "Ir", "Ir", "Ir", "Ir", "Ir", "Ir", "Ir", "Ir", "Ir", "Ir", "Ir", "Ir", "Ir", "Ir", "Ir", "Ir", "Ir", "Ir", "Ir", "Ir", "Ir", "Ir", "Ir", "Ir", "Ir", "Ir", "Ir", "Ir", "Ir", "Ir", "Ir", "Ir", "Ir", "Ir", "Ir", "Ir", "Ir", "Ir", "Ir", "Ir", "Ir", "Ir", "Ir", "Ir", "Ir", "Ir", "Ir", "Ir", "Ir", "Ir", "Ir", "Ir", "Ir", "Ir", "Ir", "Ir", "Ir", "Ir", "Ir", "Ir", "Ir", "Ir", "Ir", "Ir", "Ir", "Ir", "Ir", "Ir", "Ir", "Ir"], "cell": [[8.154992, -2.718331, 0.0], [2.718331, 8.154992, 0.0], [0.0, 0.0, 19.742347]], "positions": [[7.865153, 2.603709, 15.983726], [2.440014, 2.573593, 15.983726], [2.449311, 5.312743, 15.682297], [10.6136, 5.333562, 15.983726], [7.906791, -0.133215, 15.983726], [9.245065, 3.939714, 17.816156], [3.808549, 3.967441, 17.816156], [6.512943, 1.235319, 17.816156], [1.090145, 1.235247, 17.852716], [9.259001, 1.235174, 17.816156], [10.582597, 5.306765, 0.010557], [7.879994, -0.102212, 0.010557], [7.89195, 2.572706, 0.010557], [2.471017, 2.60039, 0.010557], [2.449311, 5.312743, 0.010557], [1.090145, 1.235247, 1.910745], [9.259001, 1.235174, 1.947305], [9.245065, 3.939714, 1.947305], [3.808549, 3.967441, 1.947305], [6.512943, 1.235319, 1.947305], [2.440014, 2.573593, 3.779735], [2.449311, 5.312743, 4.081163], [5.176938, 2.615231, 3.779735], [7.906791, -0.133215, 3.779735], [7.865153, 2.603709, 3.779735], [8.723705, 2.317525, 13.650908], [2.726198, 3.432145, 13.650908], [10.327416, 4.47501, 13.650908], [7.04824, 0.152968, 13.650908], [1.090145, 1.235247, 13.952337], [2.449311, 5.312743, 11.781919], [4.632236, 3.692879, 11.818478], [6.787506, 2.059006, 11.818478], [8.984439, 0.411487, 11.818478], [8.421378, 4.214276, 11.818478], [7.088279, 0.161693, 9.88173], [1.090145, 1.235247, 9.88173], [8.683665, 2.308801, 9.88173], [2.734922, 3.392105, 9.88173], [10.318692, 4.51505, 9.88173], [8.984439, 0.411487, 7.944983], [2.984717, 1.495946, 7.944983], [2.449311, 5.312743, 7.981542], [4.632236, 3.692879, 7.944983], [6.787506, 2.059006, 7.944983], [2.726198, 3.432145, 6.112553], [10.327416, 4.47501, 6.112553], [7.04824, 0.152968, 6.112553], [1.090145, 1.235247, 5.811124], [8.723705, 2.317525, 6.112553], [2.428492, -0.114621, 15.983726], [7.876675, 5.291924, 15.983726], [5.167641, -0.123918, 15.682297], [5.176938, 2.615231, 15.983726], [5.188461, 5.303446, 15.983726], [3.808404, 1.221383, 17.816156], [6.526879, -1.46922, 17.816156], [3.794613, 6.671981, 17.816156], [6.526807, 3.953578, 17.852716], [6.540671, 6.671836, 17.816156], [5.145935, 2.588434, 0.010557], [5.161664, 5.334449, 0.010557], [2.455289, -0.145625, 0.010557], [7.907679, 5.318721, 0.010557], [5.167641, -0.123918, 0.010557], [6.526807, 3.953578, 1.910745], [6.540671, 6.671836, 1.947305], [3.808404, 1.221383, 1.947305], [6.526879, -1.46922, 1.947305], [3.794613, 6.671981, 1.947305], [7.876675, 5.291924, 3.779735], [5.167641, -0.123918, 4.081163], [10.6136, 5.333562, 3.779735], [5.188461, 5.303446, 3.779735], [2.428492, -0.114621, 3.779735], [3.287043, -0.400805, 13.650908], [8.162859, 6.150475, 13.650908], [4.890755, 1.75668, 13.650908], [4.329909, 5.58963, 13.650908], [6.526807, 3.953578, 13.952337], [5.167641, -0.123918, 11.781919], [7.350566, -1.743783, 11.818478], [4.069175, 7.495668, 11.818478], [6.266108, 5.848149, 11.818478], [2.984717, 1.495946, 11.818478], [4.369949, 5.598354, 9.88173], [6.526807, 3.953578, 9.88173], [3.247004, -0.40953, 9.88173], [8.171584, 6.110436, 9.88173], [4.88203, 1.796719, 9.88173], [6.266108, 5.848149, 7.944983], [8.421378, 4.214276, 7.944983], [5.167641, -0.123918, 7.981542], [7.350566, -1.743783, 7.944983], [4.069175, 7.495668, 7.944983], [8.162859, 6.150475, 6.112553], [4.890755, 1.75668, 6.112553], [4.329909, 5.58963, 6.112553], [6.526807, 3.953578, 5.811124], [3.287043, -0.400805, 6.112553]]}}, {"cell": "Σ5(100) twist boundary with one Ti", "site": "in place of one Ir, 0.1 Å from site 3, with like sites only 2.70 Å apart, 12 neighbours at 2.62–2.80 Å and the next at 3.78", "energy_from_the_grain_eV": -0.232, "k_mesh": [4, 4, 2], "energy_eV": -1185418.3028532595, "stress_GPa": [[0.936, -0.0389, -0.1725], [-0.0389, 0.9809, -0.2181], [-0.1725, -0.2181, 0.0733]], "total_site_moment_bohr_magnetons": 0.0, "start_made_by": "relaxation in the learned potential PET-OMat", "start_angstrom": {"symbols": ["Ir", "Ir", "Ir", "Ir", "Ir", "Ir", "Ir", "Ir", "Ir", "Ir", "Ir", "Ir", "Ir", "Ir", "Ir", "Ir", "Ir", "Ir", "Ir", "Ir", "Ir", "Ir", "Ir", "Ir", "Ir", "Ir", "Ir", "Ir", "Ir", "Ir", "Ir", "Ir", "Ti", "Ir", "Ir", "Ir", "Ir", "Ir", "Ir", "Ir", "Ir", "Ir", "Ir", "Ir", "Ir", "Ir", "Ir", "Ir", "Ir", "Ir", "Ir", "Ir", "Ir", "Ir", "Ir", "Ir", "Ir", "Ir", "Ir", "Ir", "Ir", "Ir", "Ir", "Ir", "Ir", "Ir", "Ir", "Ir", "Ir", "Ir", "Ir", "Ir", "Ir", "Ir", "Ir", "Ir", "Ir", "Ir", "Ir", "Ir", "Ir", "Ir", "Ir", "Ir", "Ir", "Ir", "Ir", "Ir", "Ir", "Ir", "Ir", "Ir", "Ir", "Ir", "Ir", "Ir", "Ir", "Ir", "Ir", "Ir"], "cell": [[8.154992, -2.718331, 0.0], [2.718331, 8.154992, 0.0], [0.0, 0.0, 19.742347]], "positions": [[7.868914, 2.619232, 15.981774], [2.448993, 2.584613, 15.988386], [2.472253, 5.328742, 15.721913], [10.621789, 5.352255, 15.984001], [7.920794, -0.1101, 15.993367], [9.253386, 3.951781, 17.816706], [3.818629, 3.977098, 17.819985], [6.519963, 1.248428, 17.818348], [1.099981, 1.249001, 17.857565], [9.267967, 1.251151, 17.81882], [10.592063, 5.316951, 0.014955], [7.886297, -0.091563, 0.014252], [7.899008, 2.584172, 0.013247], [2.479512, 2.612083, 0.014914], [2.45764, 5.323828, 0.015804], [1.096238, 1.245945, 1.914772], [9.265307, 1.245081, 1.951182], [9.251764, 3.948419, 1.950487], [3.816532, 3.976958, 1.95132], [6.520907, 1.245067, 1.952617], [2.447391, 2.583956, 3.780611], [2.4515, 5.324174, 4.08655], [5.183498, 2.623926, 3.786033], [7.91519, -0.124572, 3.786875], [7.872016, 2.613125, 3.783579], [8.715115, 2.314232, 13.649695], [2.714242, 3.437776, 13.652445], [10.319401, 4.481338, 13.655974], [7.038545, 0.122333, 13.650572], [1.097695, 1.243418, 13.95438], [2.403426, 5.321062, 11.786724], [4.635368, 3.678196, 11.835149], [6.763904, 2.05194, 11.872564], [8.963619, 0.41697, 11.824682], [8.408133, 4.189866, 11.826709], [7.082651, 0.164077, 9.887144], [1.086209, 1.232912, 9.884158], [8.671114, 2.301479, 9.877958], [2.73363, 3.386206, 9.891259], [10.308054, 4.513176, 9.884618], [8.975869, 0.407716, 7.951446], [2.96078, 1.491916, 7.933901], [2.457393, 5.307821, 7.980023], [4.629102, 3.685439, 7.952156], [6.782856, 2.054838, 7.955303], [2.722682, 3.431328, 6.115531], [10.323698, 4.479241, 6.117087], [7.044874, 0.150383, 6.118176], [1.097834, 1.237123, 5.817644], [8.720439, 2.317369, 6.117939], [2.438608, -0.100488, 15.98757], [7.886885, 5.307817, 15.990173], [5.179155, -0.114696, 15.687055], [5.189416, 2.628501, 15.982647], [5.195413, 5.320767, 15.991615], [3.817936, 1.23384, 17.819413], [6.537131, -1.456806, 17.820025], [3.802592, 6.685301, 17.818378], [6.535983, 3.970719, 17.854631], [6.550013, 6.685875, 17.820207], [5.155134, 2.600906, 0.014349], [5.169197, 5.346258, 0.015961], [2.46192, -0.134578, 0.013672], [7.916354, 5.330884, 0.014745], [5.176208, -0.111775, 0.01596], [6.534019, 3.963306, 1.914636], [6.547236, 6.682445, 1.951357], [3.816163, 1.231812, 1.950976], [6.533737, -1.460013, 1.952703], [3.801978, 6.681936, 1.951545], [7.883028, 5.299766, 3.781922], [5.171879, -0.115732, 4.084167], [10.621115, 5.342436, 3.785116], [5.194107, 5.312905, 3.785995], [2.436409, -0.104523, 3.781022], [3.281196, -0.424112, 13.649739], [8.147157, 6.138367, 13.642848], [4.871979, 1.738827, 13.661335], [4.307463, 5.583896, 13.657119], [6.515692, 3.962666, 13.938898], [5.167157, -0.11968, 11.782282], [7.355638, -1.719268, 11.823094], [4.061073, 7.492019, 11.822614], [6.249177, 5.804424, 11.824655], [3.010627, 1.482877, 11.826536], [4.359864, 5.589326, 9.891436], [6.519075, 3.941943, 9.888401], [3.242119, -0.417961, 9.888119], [8.16624, 6.107059, 9.890332], [4.887067, 1.789755, 9.894123], [6.262874, 5.856735, 7.947098], [8.412638, 4.210113, 7.950691], [5.162643, -0.124143, 7.987975], [7.34845, -1.763108, 7.937268], [4.067184, 7.487559, 7.950818], [8.158715, 6.149991, 6.115535], [4.88498, 1.753905, 6.116985], [4.321339, 5.584823, 6.118464], [6.521557, 3.954396, 5.816978], [3.284817, -0.413768, 6.115053]]}, "relaxed_by_dft_angstrom": {"symbols": ["Ir", "Ir", "Ir", "Ir", "Ir", "Ir", "Ir", "Ir", "Ir", "Ir", "Ir", "Ir", "Ir", "Ir", "Ir", "Ir", "Ir", "Ir", "Ir", "Ir", "Ir", "Ir", "Ir", "Ir", "Ir", "Ir", "Ir", "Ir", "Ir", "Ir", "Ir", "Ir", "Ti", "Ir", "Ir", "Ir", "Ir", "Ir", "Ir", "Ir", "Ir", "Ir", "Ir", "Ir", "Ir", "Ir", "Ir", "Ir", "Ir", "Ir", "Ir", "Ir", "Ir", "Ir", "Ir", "Ir", "Ir", "Ir", "Ir", "Ir", "Ir", "Ir", "Ir", "Ir", "Ir", "Ir", "Ir", "Ir", "Ir", "Ir", "Ir", "Ir", "Ir", "Ir", "Ir", "Ir", "Ir", "Ir", "Ir", "Ir", "Ir", "Ir", "Ir", "Ir", "Ir", "Ir", "Ir", "Ir", "Ir", "Ir", "Ir", "Ir", "Ir", "Ir", "Ir", "Ir", "Ir", "Ir", "Ir", "Ir"], "cell": [[8.154992, -2.718331, 0.0], [2.718331, 8.154992, 0.0], [0.0, 0.0, 19.742347]], "positions": [[7.877661, 2.621955, 15.98482], [2.455683, 2.585647, 15.986171], [2.476153, 5.332328, 15.711851], [10.62251, 5.353065, 15.982543], [7.923213, -0.10286, 15.99346], [9.255761, 3.953455, 17.815907], [3.820892, 3.980639, 17.818682], [6.520933, 1.251732, 17.818413], [1.102105, 1.250588, 17.854284], [9.271753, 1.251469, 17.818976], [10.594643, 5.318488, 0.013579], [7.889643, -0.089534, 0.013551], [7.899972, 2.585974, 0.013054], [2.48105, 2.613221, 0.014038], [2.45809, 5.324988, 0.014132], [1.098125, 1.247528, 1.91413], [9.267282, 1.247284, 1.953066], [9.253684, 3.950958, 1.950139], [3.817948, 3.977988, 1.952024], [6.522409, 1.247458, 1.951301], [2.449754, 2.586619, 3.77997], [2.452204, 5.32532, 4.082492], [5.184461, 2.623865, 3.786877], [7.913823, -0.121431, 3.786401], [7.872946, 2.615232, 3.784237], [8.717501, 2.311984, 13.653763], [2.711632, 3.431316, 13.648721], [10.316194, 4.480586, 13.653522], [7.03926, 0.120066, 13.652811], [1.090282, 1.239121, 13.949998], [2.3991, 5.319857, 11.786761], [4.637539, 3.671861, 11.836162], [6.76218, 2.05402, 11.897051], [8.962818, 0.420869, 11.825837], [8.398425, 4.184413, 11.82694], [7.077606, 0.166843, 9.888149], [1.084992, 1.232018, 9.88358], [8.664186, 2.298916, 9.878868], [2.733915, 3.383446, 9.888505], [10.302664, 4.514842, 9.885312], [8.9728, 0.406569, 7.953552], [2.959773, 1.494275, 7.935807], [2.458012, 5.305314, 7.978693], [4.629125, 3.684465, 7.951062], [6.782056, 2.053912, 7.956011], [2.721356, 3.427291, 6.116332], [10.32298, 4.481713, 6.11709], [7.046723, 0.146156, 6.119429], [1.097379, 1.232115, 5.812659], [8.720452, 2.315667, 6.120164], [2.4378, -0.099897, 15.983447], [7.888686, 5.308971, 15.989512], [5.177868, -0.114838, 15.69346], [5.192501, 2.631415, 15.983645], [5.197338, 5.322384, 15.989784], [3.819699, 1.23241, 17.816526], [6.539996, -1.452534, 17.817684], [3.803673, 6.687753, 17.817248], [6.541647, 3.97213, 17.855107], [6.553742, 6.686867, 17.818321], [5.154915, 2.60245, 0.0117], [5.170428, 5.34738, 0.014464], [2.464316, -0.133727, 0.012264], [7.918816, 5.333251, 0.014873], [5.178289, -0.109798, 0.014167], [6.534934, 3.965942, 1.915452], [6.548763, 6.684146, 1.950137], [3.819045, 1.233308, 1.950975], [6.535559, -1.458855, 1.951441], [3.802225, 6.683047, 1.949884], [7.883555, 5.302023, 3.781979], [5.172901, -0.115143, 4.087468], [10.622527, 5.342434, 3.784437], [5.193468, 5.316872, 3.785979], [2.438925, -0.10225, 3.7792], [3.275561, -0.426254, 13.648079], [8.152052, 6.137196, 13.644275], [4.863732, 1.73475, 13.66951], [4.302321, 5.583408, 13.656031], [6.508488, 3.963728, 13.931817], [5.172247, -0.119551, 11.785762], [7.354095, -1.717087, 11.820731], [4.058043, 7.488632, 11.821199], [6.253081, 5.798054, 11.828026], [3.009541, 1.479397, 11.824287], [4.357782, 5.587333, 9.895084], [6.517317, 3.931805, 9.89104], [3.240058, -0.42475, 9.886762], [8.16267, 6.101659, 9.889695], [4.888635, 1.785164, 9.895127], [6.262226, 5.856579, 7.943466], [8.409197, 4.207755, 7.949189], [5.16033, -0.122084, 7.987288], [7.34359, -1.765038, 7.940257], [4.065213, 7.486239, 7.954009], [8.159896, 6.149351, 6.116555], [4.882704, 1.753211, 6.116685], [4.320319, 5.587451, 6.118569], [6.520903, 3.953874, 5.826113], [3.279237, -0.414765, 6.115946]]}}, {"cell": "Σ5(100) twist boundary with one Ti", "site": "in place of one Ir, 0.1 Å from site 2, 12 neighbours at 2.74–2.83 Å and the next at 3.81", "energy_from_the_grain_eV": -0.061, "k_mesh": [4, 4, 2], "energy_eV": -1185418.1315541477, "stress_GPa": [[0.8946, 0.0, -0.0], [0.0, 0.8946, -0.0], [-0.0, -0.0, -0.3452]], "total_site_moment_bohr_magnetons": 0.0, "start_made_by": "relaxation in the learned potential PET-OMat", "start_angstrom": {"symbols": ["Ir", "Ir", "Ir", "Ir", "Ir", "Ir", "Ir", "Ir", "Ir", "Ir", "Ir", "Ir", "Ir", "Ir", "Ir", "Ir", "Ir", "Ir", "Ir", "Ir", "Ir", "Ir", "Ir", "Ir", "Ir", "Ir", "Ir", "Ir", "Ir", "Ir", "Ir", "Ir", "Ir", "Ir", "Ir", "Ir", "Ir", "Ir", "Ir", "Ir", "Ir", "Ir", "Ir", "Ir", "Ir", "Ir", "Ir", "Ir", "Ti", "Ir", "Ir", "Ir", "Ir", "Ir", "Ir", "Ir", "Ir", "Ir", "Ir", "Ir", "Ir", "Ir", "Ir", "Ir", "Ir", "Ir", "Ir", "Ir", "Ir", "Ir", "Ir", "Ir", "Ir", "Ir", "Ir", "Ir", "Ir", "Ir", "Ir", "Ir", "Ir", "Ir", "Ir", "Ir", "Ir", "Ir", "Ir", "Ir", "Ir", "Ir", "Ir", "Ir", "Ir", "Ir", "Ir", "Ir", "Ir", "Ir", "Ir", "Ir"], "cell": [[8.154992, -2.718331, 0.0], [2.718331, 8.154992, 0.0], [0.0, 0.0, 19.742347]], "positions": [[7.866937, 2.608376, 15.988368], [2.441346, 2.576462, 15.987242], [2.450028, 5.316212, 15.686549], [10.613702, 5.337631, 15.987242], [7.908109, -0.129131, 15.987242], [9.244422, 3.946312, 17.821299], [3.810627, 3.967781, 17.821299], [6.516789, 1.240149, 17.821299], [1.090863, 1.238716, 17.855755], [9.260579, 1.23909, 17.819091], [10.582624, 5.310879, 0.014504], [7.881356, -0.098052, 0.014504], [7.897364, 2.579232, 0.014268], [2.472425, 2.603214, 0.014504], [2.450028, 5.316212, 0.01082], [1.090863, 1.238716, 1.917906], [9.259455, 1.236684, 1.954642], [9.233675, 3.931332, 1.938545], [3.821374, 3.982761, 1.938545], [6.50181, 1.250896, 1.938545], [2.428207, 2.575815, 3.777219], [2.450028, 5.316212, 4.089622], [5.172745, 2.618857, 3.78396], [7.908755, -0.142271, 3.777219], [7.865713, 2.602268, 3.78396], [8.721364, 2.318607, 13.655707], [2.726326, 3.437628, 13.656055], [10.328722, 4.476465, 13.656055], [7.046943, 0.155847, 13.656055], [1.090863, 1.238716, 13.955348], [2.450028, 5.316212, 11.788429], [4.631666, 3.698559, 11.824648], [6.786013, 2.061187, 11.824648], [8.985265, 0.415127, 11.822184], [8.423382, 4.215534, 11.824648], [7.093489, 0.165327, 9.886343], [1.090863, 1.238716, 9.886378], [8.684211, 2.330597, 9.901388], [2.735803, 3.39108, 9.886343], [10.319245, 4.523013, 9.886343], [8.98823, 0.399729, 7.94133], [2.970208, 1.496341, 7.94133], [2.450028, 5.316212, 7.987336], [4.62852, 3.699265, 7.951968], [6.785307, 2.058042, 7.951968], [2.727152, 3.434521, 6.118111], [10.327896, 4.479572, 6.118111], [7.05005, 0.156673, 6.118111], [1.090863, 1.238716, 5.869135], [8.716747, 2.296349, 6.114648], [2.428609, -0.111767, 15.987242], [7.876193, 5.296459, 15.988368], [5.168359, -0.120449, 15.686549], [5.178854, 2.617633, 15.988368], [5.188112, 5.305717, 15.988368], [3.809568, 1.223991, 17.819091], [6.527149, -1.46489, 17.819091], [3.794469, 6.675002, 17.819091], [6.527524, 3.957047, 17.853875], [6.538259, 6.673944, 17.821299], [5.14971, 2.587207, 0.014268], [5.157685, 5.33486, 0.014268], [2.455361, -0.142847, 0.014504], [7.905338, 5.326886, 0.014268], [5.168359, -0.120449, 0.01082], [6.527524, 3.957047, 1.917955], [6.553238, 6.663197, 1.938545], [3.807162, 1.225115, 1.954642], [6.529555, -1.466014, 1.954642], [3.795593, 6.677408, 1.954642], [7.882302, 5.295236, 3.78396], [5.168359, -0.120449, 4.089622], [10.626841, 5.338278, 3.777219], [5.189335, 5.311825, 3.78396], [2.427963, -0.098627, 3.777219], [3.289775, -0.396746, 13.656055], [8.165963, 6.150886, 13.655707], [4.889085, 1.763206, 13.655707], [4.333684, 5.595486, 13.655707], [6.527524, 3.957047, 13.96107], [5.168359, -0.120449, 11.788429], [7.351113, -1.740206, 11.822184], [4.069783, 7.498966, 11.822184], [6.269035, 5.852905, 11.824648], [2.985605, 1.499307, 11.822184], [4.370837, 5.583496, 9.901388], [6.527524, 3.957047, 9.890035], [3.243228, -0.406226, 9.886343], [8.153974, 6.113734, 9.901388], [4.901074, 1.800359, 9.901388], [6.269741, 5.85605, 7.951968], [8.426528, 4.214828, 7.951968], [5.168359, -0.120449, 7.987336], [7.36651, -1.73724, 7.94133], [4.066818, 7.514364, 7.94133], [8.18822, 6.146269, 6.114648], [4.866828, 1.767823, 6.114648], [4.338301, 5.617744, 6.114648], [6.527524, 3.957047, 5.816479], [3.286668, -0.397572, 6.118111]]}, "relaxed_by_dft_angstrom": {"symbols": ["Ir", "Ir", "Ir", "Ir", "Ir", "Ir", "Ir", "Ir", "Ir", "Ir", "Ir", "Ir", "Ir", "Ir", "Ir", "Ir", "Ir", "Ir", "Ir", "Ir", "Ir", "Ir", "Ir", "Ir", "Ir", "Ir", "Ir", "Ir", "Ir", "Ir", "Ir", "Ir", "Ir", "Ir", "Ir", "Ir", "Ir", "Ir", "Ir", "Ir", "Ir", "Ir", "Ir", "Ir", "Ir", "Ir", "Ir", "Ir", "Ti", "Ir", "Ir", "Ir", "Ir", "Ir", "Ir", "Ir", "Ir", "Ir", "Ir", "Ir", "Ir", "Ir", "Ir", "Ir", "Ir", "Ir", "Ir", "Ir", "Ir", "Ir", "Ir", "Ir", "Ir", "Ir", "Ir", "Ir", "Ir", "Ir", "Ir", "Ir", "Ir", "Ir", "Ir", "Ir", "Ir", "Ir", "Ir", "Ir", "Ir", "Ir", "Ir", "Ir", "Ir", "Ir", "Ir", "Ir", "Ir", "Ir", "Ir", "Ir"], "cell": [[8.154992, -2.718331, 0.0], [2.718331, 8.154992, 0.0], [0.0, 0.0, 19.742347]], "positions": [[7.869089, 2.608423, 15.990463], [2.442853, 2.575986, 15.98616], [2.450028, 5.316212, 15.686307], [10.612195, 5.338107, 15.98616], [7.908585, -0.127624, 15.98616], [9.245542, 3.94645, 17.821295], [3.809507, 3.967643, 17.821295], [6.516928, 1.239029, 17.821295], [1.090863, 1.238716, 17.854315], [9.260712, 1.238741, 17.819422], [10.582828, 5.311777, 0.014887], [7.882255, -0.098258, 0.014887], [7.895849, 2.577373, 0.014084], [2.47222, 2.602315, 0.014887], [2.450028, 5.316212, 0.013448], [1.090863, 1.238716, 1.922948], [9.262624, 1.239683, 1.955863], [9.234787, 3.935356, 1.939227], [3.820261, 3.978737, 1.939227], [6.505834, 1.249783, 1.939227], [2.431042, 2.576466, 3.777112], [2.450028, 5.316212, 4.088694], [5.177875, 2.61696, 3.785536], [7.908104, -0.139436, 3.777112], [7.867611, 2.607398, 3.785536], [8.72077, 2.321222, 13.656148], [2.726286, 3.437708, 13.65425], [10.328762, 4.476385, 13.65425], [7.046862, 0.155809, 13.65425], [1.090863, 1.238716, 13.956197], [2.450028, 5.316212, 11.786631], [4.633145, 3.695342, 11.824794], [6.789228, 2.062667, 11.824794], [8.985223, 0.415584, 11.820801], [8.421903, 4.218751, 11.824794], [7.091429, 0.167669, 9.885547], [1.090863, 1.238716, 9.891714], [8.684894, 2.33093, 9.899477], [2.738146, 3.393141, 9.885547], [10.316902, 4.520952, 9.885547], [8.992111, 0.398092, 7.943653], [2.96857, 1.49246, 7.943653], [2.450028, 5.316212, 7.982007], [4.626065, 3.704245, 7.9471], [6.780326, 2.055587, 7.9471], [2.724424, 3.431929, 6.114912], [10.330625, 4.482164, 6.114912], [7.052642, 0.153946, 6.114912], [1.090863, 1.238716, 5.881919], [8.712025, 2.285428, 6.116195], [2.428132, -0.113275, 15.98616], [7.876147, 5.298611, 15.990463], [5.168359, -0.12045, 15.686307], [5.178901, 2.615482, 15.990463], [5.185959, 5.30567, 15.990463], [3.809219, 1.223859, 17.819422], [6.527499, -1.464758, 17.819422], [3.794336, 6.675352, 17.819422], [6.527524, 3.957046, 17.853464], [6.53812, 6.675064, 17.821295], [5.14785, 2.588722, 0.014084], [5.1592, 5.33672, 0.014084], [2.454462, -0.142641, 0.014887], [7.907198, 5.325371, 0.014084], [5.168359, -0.12045, 0.013448], [6.527524, 3.957046, 1.914249], [6.549214, 6.66431, 1.939227], [3.810161, 1.221946, 1.955863], [6.526557, -1.462845, 1.955863], [3.792424, 6.67441, 1.955863], [7.877173, 5.297133, 3.785536], [5.168359, -0.12045, 4.088694], [10.624006, 5.337627, 3.777112], [5.187437, 5.306695, 3.785536], [2.428613, -0.101463, 3.777112], [3.289855, -0.396708, 13.65425], [8.163348, 6.150292, 13.656148], [4.8917, 1.763801, 13.656148], [4.334278, 5.592871, 13.656148], [6.527524, 3.957046, 13.965755], [5.168359, -0.12045, 11.786631], [7.350655, -1.740247, 11.820801], [4.069826, 7.498509, 11.820801], [6.26582, 5.851426, 11.824794], [2.986062, 1.499348, 11.820801], [4.370155, 5.583163, 9.899477], [6.527524, 3.957046, 9.889243], [3.245288, -0.408568, 9.885547], [8.153641, 6.114416, 9.899477], [4.901408, 1.799677, 9.899477], [6.274723, 5.858506, 7.9471], [8.428983, 4.209848, 7.9471], [5.168359, -0.12045, 7.982007], [7.368147, -1.733359, 7.943653], [4.062938, 7.516001, 7.943653], [8.199143, 6.141547, 6.116195], [4.855906, 1.772546, 6.116195], [4.343023, 5.628665, 6.116195], [6.527524, 3.957046, 5.823851], [3.284076, -0.394845, 6.114912]]}}, {"cell": "Σ5(100) twist boundary with one Ti", "site": "in place of one Ir, 0.1 Å from site 1, with like sites only 2.50 Å apart, 10 neighbours at 2.46–2.75 Å and the next at 3.35", "energy_from_the_grain_eV": 0.171, "k_mesh": [4, 4, 2], "energy_eV": -1185417.8996415385, "stress_GPa": [[0.8774, -0.0365, -0.1628], [-0.0365, 0.9852, -0.3475], [-0.1628, -0.3475, 0.026]], "total_site_moment_bohr_magnetons": 0.0, "start_made_by": "relaxation in the learned potential PET-OMat", "start_angstrom": {"symbols": ["Ir", "Ir", "Ir", "Ir", "Ir", "Ir", "Ir", "Ir", "Ir", "Ir", "Ir", "Ir", "Ir", "Ir", "Ir", "Ir", "Ir", "Ir", "Ir", "Ir", "Ir", "Ir", "Ir", "Ir", "Ir", "Ir", "Ir", "Ir", "Ir", "Ir", "Ir", "Ir", "Ir", "Ir", "Ir", "Ir", "Ir", "Ir", "Ir", "Ir", "Ir", "Ir", "Ir", "Ir", "Ir", "Ir", "Ir", "Ti", "Ir", "Ir", "Ir", "Ir", "Ir", "Ir", "Ir", "Ir", "Ir", "Ir", "Ir", "Ir", "Ir", "Ir", "Ir", "Ir", "Ir", "Ir", "Ir", "Ir", "Ir", "Ir", "Ir", "Ir", "Ir", "Ir", "Ir", "Ir", "Ir", "Ir", "Ir", "Ir", "Ir", "Ir", "Ir", "Ir", "Ir", "Ir", "Ir", "Ir", "Ir", "Ir", "Ir", "Ir", "Ir", "Ir", "Ir", "Ir", "Ir", "Ir", "Ir", "Ir"], "cell": [[8.154992, -2.718331, 0.0], [2.718331, 8.154992, 0.0], [0.0, 0.0, 19.742347]], "positions": [[7.8653, 2.595614, 15.988669], [2.43831, 2.568607, 15.98646], [2.450735, 5.312379, 15.684265], [10.613473, 5.3283, 15.991846], [7.907233, -0.140651, 15.989339], [9.244547, 3.931668, 17.81987], [3.808823, 3.961424, 17.820922], [6.511932, 1.226937, 17.821504], [1.08888, 1.226158, 17.858449], [9.257979, 1.226371, 17.822597], [10.579724, 5.294283, 0.015489], [7.87944, -0.112241, 0.018246], [7.89186, 2.563764, 0.018592], [2.470009, 2.592912, 0.013545], [2.447364, 5.30175, 0.017636], [1.107805, 1.20605, 1.901413], [9.266078, 1.232341, 1.951027], [9.241556, 3.929019, 1.962286], [3.808442, 3.953948, 1.957449], [6.509981, 1.219996, 1.950225], [2.430445, 2.558635, 3.796032], [2.447132, 5.31749, 4.07617], [5.176282, 2.596188, 3.780992], [7.901891, -0.154899, 3.758321], [7.854182, 2.56884, 3.805271], [8.725956, 2.331285, 13.65535], [2.72435, 3.444842, 13.654977], [10.333656, 4.49044, 13.653104], [7.051323, 0.16659, 13.658344], [1.094724, 1.242093, 13.957954], [2.447316, 5.333437, 11.785204], [4.624371, 3.70238, 11.819827], [6.789478, 2.073033, 11.821461], [8.984791, 0.426853, 11.81961], [8.422075, 4.228798, 11.828757], [7.09184, 0.176529, 9.8752], [1.086434, 1.255765, 9.881313], [8.682262, 2.32082, 9.885611], [2.753778, 3.411164, 9.896377], [10.323071, 4.511001, 9.911013], [8.970774, 0.434364, 7.938198], [2.984134, 1.512442, 7.950041], [2.454104, 5.34439, 7.997202], [4.6319, 3.702067, 7.945067], [6.790115, 2.066992, 7.936228], [2.700582, 3.465424, 6.114897], [10.339208, 4.517575, 6.125785], [7.037143, 0.203054, 6.0588], [1.077168, 1.254831, 5.84443], [8.750247, 2.353836, 6.129701], [2.428832, -0.122305, 15.988473], [7.877871, 5.285939, 15.986109], [5.169477, -0.125694, 15.686879], [5.175814, 2.608821, 15.990948], [5.19035, 5.296033, 15.986776], [3.80734, 1.214799, 17.819852], [6.525026, -1.477228, 17.822549], [3.793195, 6.661052, 17.819868], [6.526646, 3.944889, 17.85653], [6.536738, 6.663706, 17.822119], [5.144585, 2.580201, 0.014955], [5.160924, 5.32257, 0.017177], [2.453379, -0.154962, 0.014264], [7.904468, 5.305569, 0.01444], [5.164878, -0.134934, 0.015042], [6.528409, 3.936072, 1.922629], [6.528165, 6.651737, 1.942975], [3.80355, 1.213488, 1.954222], [6.517076, -1.483021, 1.946979], [3.789154, 6.658874, 1.958792], [7.870062, 5.285724, 3.788016], [5.186477, -0.135613, 4.090547], [10.609795, 5.339595, 3.784561], [5.189314, 5.289576, 3.788083], [2.430114, -0.128985, 3.786407], [3.293685, -0.388685, 13.654322], [8.165608, 6.163731, 13.6587], [4.890715, 1.769537, 13.653237], [4.332334, 5.601809, 13.656721], [6.526347, 3.959292, 13.953363], [5.172658, -0.107961, 11.784593], [7.353863, -1.728747, 11.822343], [4.080737, 7.514381, 11.82097], [6.271691, 5.855543, 11.822687], [2.986138, 1.509446, 11.824513], [4.375363, 5.616404, 9.890642], [6.530621, 3.992496, 9.90581], [3.237581, -0.391523, 9.897601], [8.185535, 6.133008, 9.88209], [4.889826, 1.812176, 9.880275], [6.273712, 5.860913, 7.959581], [8.428737, 4.238153, 7.955131], [5.195722, -0.102695, 7.977962], [7.36039, -1.693812, 7.914532], [4.077397, 7.521313, 7.950835], [8.153402, 6.169886, 6.119523], [4.874138, 1.765416, 6.117825], [4.334572, 5.606742, 6.119189], [6.519503, 3.920976, 5.826766], [3.310364, -0.397195, 6.116059]]}, "relaxed_by_dft_angstrom": {"symbols": ["Ir", "Ir", "Ir", "Ir", "Ir", "Ir", "Ir", "Ir", "Ir", "Ir", "Ir", "Ir", "Ir", "Ir", "Ir", "Ir", "Ir", "Ir", "Ir", "Ir", "Ir", "Ir", "Ir", "Ir", "Ir", "Ir", "Ir", "Ir", "Ir", "Ir", "Ir", "Ir", "Ir", "Ir", "Ir", "Ir", "Ir", "Ir", "Ir", "Ir", "Ir", "Ir", "Ir", "Ir", "Ir", "Ir", "Ir", "Ti", "Ir", "Ir", "Ir", "Ir", "Ir", "Ir", "Ir", "Ir", "Ir", "Ir", "Ir", "Ir", "Ir", "Ir", "Ir", "Ir", "Ir", "Ir", "Ir", "Ir", "Ir", "Ir", "Ir", "Ir", "Ir", "Ir", "Ir", "Ir", "Ir", "Ir", "Ir", "Ir", "Ir", "Ir", "Ir", "Ir", "Ir", "Ir", "Ir", "Ir", "Ir", "Ir", "Ir", "Ir", "Ir", "Ir", "Ir", "Ir", "Ir", "Ir", "Ir", "Ir"], "cell": [[8.154992, -2.718331, 0.0], [2.718331, 8.154992, 0.0], [0.0, 0.0, 19.742347]], "positions": [[7.862714, 2.589752, 15.986228], [2.434882, 2.566258, 15.987297], [2.450995, 5.306536, 15.686004], [10.611399, 5.324332, 15.992396], [7.901519, -0.145912, 15.99172], [9.240689, 3.927417, 17.818954], [3.803337, 3.957881, 17.819788], [6.508656, 1.222467, 17.8218], [1.08656, 1.221713, 17.859223], [9.253543, 1.222872, 17.823268], [10.575568, 5.290968, 0.016701], [7.875794, -0.117229, 0.020493], [7.888515, 2.558716, 0.019314], [2.465263, 2.589151, 0.01653], [2.442648, 5.29801, 0.019387], [1.103842, 1.202427, 1.907189], [9.26529, 1.226191, 1.951843], [9.23657, 3.927618, 1.962507], [3.804713, 3.951964, 1.957471], [6.502158, 1.21692, 1.949687], [2.430858, 2.556941, 3.797282], [2.445938, 5.307676, 4.078451], [5.172603, 2.591874, 3.781796], [7.882824, -0.151248, 3.75707], [7.852334, 2.560133, 3.802574], [8.728712, 2.337379, 13.653597], [2.732618, 3.444278, 13.656215], [10.334881, 4.49072, 13.654776], [7.057087, 0.172985, 13.658799], [1.101347, 1.244877, 13.952605], [2.454751, 5.332806, 11.787321], [4.633244, 3.706647, 11.821164], [6.794048, 2.079334, 11.81973], [8.986702, 0.431214, 11.820031], [8.427296, 4.233546, 11.825844], [7.095913, 0.181842, 9.879166], [1.090699, 1.260463, 9.881685], [8.688798, 2.32352, 9.884626], [2.758837, 3.414492, 9.894321], [10.327602, 4.515843, 9.910573], [8.977788, 0.438363, 7.940456], [2.987496, 1.513719, 7.948661], [2.454438, 5.349454, 7.995477], [4.63664, 3.710103, 7.94342], [6.790418, 2.077106, 7.933642], [2.697758, 3.470712, 6.113397], [10.346626, 4.526289, 6.127783], [7.051578, 0.204353, 6.043868], [1.076094, 1.266995, 5.855465], [8.746841, 2.366254, 6.129675], [2.424546, -0.128139, 15.98715], [7.875378, 5.283633, 15.986556], [5.165925, -0.130033, 15.684577], [5.17227, 2.60427, 15.99285], [5.184225, 5.292602, 15.990024], [3.804126, 1.209421, 17.81866], [6.521976, -1.482056, 17.825009], [3.788355, 6.656896, 17.821346], [6.522689, 3.939608, 17.855905], [6.533107, 6.659343, 17.823783], [5.137796, 2.574085, 0.01408], [5.155629, 5.317944, 0.017889], [2.45108, -0.161584, 0.013517], [7.898157, 5.298718, 0.014983], [5.160061, -0.140914, 0.013236], [6.523339, 3.93039, 1.92144], [6.525964, 6.6472, 1.946928], [3.798269, 1.203846, 1.95567], [6.510997, -1.485351, 1.948276], [3.785302, 6.655558, 1.963517], [7.863118, 5.277199, 3.78887], [5.179945, -0.1432, 4.075888], [10.599309, 5.333989, 3.781431], [5.187142, 5.283461, 3.790906], [2.420145, -0.126333, 3.796179], [3.297904, -0.382017, 13.656073], [8.168431, 6.166426, 13.660014], [4.893653, 1.777123, 13.64982], [4.339462, 5.607219, 13.656597], [6.529949, 3.966243, 13.955608], [5.17969, -0.102114, 11.783868], [7.357662, -1.725233, 11.82268], [4.080179, 7.519029, 11.825128], [6.275255, 5.863423, 11.823457], [2.9927, 1.514409, 11.820902], [4.382407, 5.621285, 9.891826], [6.53703, 3.996471, 9.900394], [3.240318, -0.387306, 9.896494], [8.186876, 6.138906, 9.881023], [4.893791, 1.816704, 9.874791], [6.282481, 5.866231, 7.953673], [8.43496, 4.240481, 7.956353], [5.197744, -0.101982, 7.977411], [7.367465, -1.695958, 7.916895], [4.081317, 7.528752, 7.94796], [8.16511, 6.174885, 6.113719], [4.875865, 1.771307, 6.119493], [4.335828, 5.614569, 6.118976], [6.515615, 3.913428, 5.836269], [3.324525, -0.398157, 6.110164]]}}], "run_times": ["r²SCAN equation of state in the DFT code (1 atoms): 7 s on 16 vCPUs (AMD EPYC).", "vibrations with the learned potential PET-OMat (108 atoms): 88 s on 16 vCPUs (AMD EPYC).", "search for sites, and vibrations, with the learned potential PET-OMat, 4 runs (88 to 108 atoms): 82 to 201 s each on 16 vCPUs (AMD EPYC, Intel Xeon).", "r²SCAN relaxation, 14 runs (88 to 108 atoms): 32 to 468 s each on 16 vCPUs (AMD EPYC, Intel Xeon).", "search for the boundary's structure with the learned potential PET-OMat, 3 runs (88 to 100 atoms): 63 to 69 s each on 16 vCPUs (AMD EPYC)."]}